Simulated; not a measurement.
{"material": "Os in Ru at 400 K", "family": "solutes at the grain boundaries of liners, plugs and other chip metals", "design": {"metal": "Ru", "solute": "Os", "kelvin": 400}, "subject": "A solute's segregation to high-angle grain boundaries of a metal", "method": "The DFT code: r²SCAN with PAW at 420 eV and Gaussian smearing of 0.2 eV, extrapolated to none, with spin where the host is Co, and a starting spin on solutes that may keep one. One solute lies in a crystal of 96 to 128 atoms, or at one of three high-angle boundaries in a periodic bicrystal of 80 to 112. The learned potential PET-OMat (or PET-MAD, for Ti, and for O and F in Co, Mo and W) picks up to four sites at each, and DFT relaxes them. The boundaries' widths, the harmonic vibrations and the thermal expansion come from such a potential. White and Coghlan's isotherm combines the sites. Each energy is corrected, from DFT's stress, for the strain that the cell would release if the grain could swell or the boundary widen. The boundary's stiffness is the potential's.", "check_against_measurements": {"summary": "No usable free energy of one solute was found measured in any of these metals, so the checks are on others. On fourteen pairs in Cu, Ni, Al, Pt and Nb, the change between two solutes was 0.28 eV off, against 0.46 for predicting no change, and on ten in Fe it was 0.55 against 0.35, mostly since P and S were 1.1 and 0.7 eV too strong, with nearly every large change in the right direction. The measured values were about 0.6 of ours, so the error grows with the strength. Four pairs in hcp metals were checked, which is too few for a verdict. Ca and Y in Mg (−0.37 and −0.25 eV) were near the −0.32 and −0.27 that we derived from single boundaries' profiles (Mouhib 2024, whose own value from the peak is about −0.16, and Robson 2016). Co and Cr in Zr were too strong by 1.2 and 0.5 eV, against tracer diffusion's −0.07 and 0 (Corvalán Moya 2007), and the cause is unchecked. In an as-grown Ru film, which needn't be at equilibrium, one impurity that segregates in our calculation wasn't enriched at the boundaries (Wang and co-workers). Nothing checks the deepest site or the added volume, and the clean boundaries' energies, which the reports print, failed a check against hot metals, by threefold in W and Mo.", "properties": {"free energy of segregation to the boundaries": {"bar": "unchecked", "least_change_taken_as_resolved": "0.7 eV"}}, "failed": {"a clean boundary's energy": "an error in a change of 0.60 in the logarithm, against a bar of 0.30 and 0.50 for predicting no change"}}, "limits": "Three ordered boundaries stand for a polycrystal's. The sites fill independently, so solutes neither attract nor repel one another, beyond their own images 5 to 10 Å away. Whether the solute would dissolve or precipitate isn't tested. A site is set aside if the boundary rebuilds around it and stays so without the solute. In the small cell one grain can slide about 1 Å towards a solute. Such sites are kept, and their number is rough. A solute with no preference comes out near −0.05 eV, since the sites that are counted can make several monolayers. The boundaries in Ti, hcp Co and Au include twins or other boundaries of low energy, since some that are more general rebuild in the potential. r²SCAN in the DFT code gives hcp Co a fault of −75 mJ/m², against a measured 27 (Korner 1983), and magnetises Pd, which is held nonmagnetic here. The causes are unchecked. A solute with spin starts from one state in each cell, and no lower one is sought. In test cells of non-magnetic metals, of which only Cu's had a grain boundary, other starts lowered none by more than 0.13 eV, except Co in Au (0.7 eV). At the twist boundaries of Ti and hcp Co, the k-mesh lacks some of the cell's symmetry along its long axis, which the DFT code may warn of. The effect wasn't measured.", "values": [{"property": "volume that one dissolved atom adds", "value": 0.523, "unit": "Å³"}, {"property": "free energy of segregation to the boundaries", "value": -0.034, "unit": "eV"}, {"property": "segregation energy at the deepest site that was calculated", "value": -0.021, "unit": "eV"}], "free_energy_of_segregation_eV_by_kelvin": {"400": -0.034, "500": -0.043, "600": -0.053, "700": -0.063, "800": -0.073, "900": -0.083}, "report": "Ru is hcp here, with a = 2.704 Å, c = 4.262 Å and a bulk modulus of 339 GPa.\nIn the grain, Os (in place of one Ru, 12 neighbours at 2.64–2.71 Å and the next at 3.78) changes the volume by +0.52 Å³, or +4% of one Ru atom's. The learned potential PET-OMat relaxed that cell, and r²SCAN's forces on it were too small to ask for a further step.\nThe energy to move one Os from the grain to each site, without vibrations, so that a negative one attracts it. The learned potential PET-OMat picked and first relaxed these sites, and r²SCAN in the DFT code relaxed them further wherever its forces asked for that. A site's number names a place in that clean boundary, and is the same for every solute in this metal. Its count can take in other sites that are nearly alike.\n  Σ7(21-30) tilt, clean 1.90 J/m² at 0 K:\n    +0.02 eV, counted as 19.7 sites/nm² (in place of one Ru, 0.0 Å from site 8, with like sites only 2.66 Å apart, 12 neighbours at 2.63–2.73 Å and the next at 3.63)\n    +0.03 eV, counted as 13.1 sites/nm² (in place of one Ru, 0.0 Å from site 5, 12 neighbours at 2.60–3.14 Å and the next at 3.67)\n    +0.04 eV, counted as 6.6 sites/nm² (in place of one Ru, 0.0 Å from site 4, 11 neighbours at 2.60–2.74 Å and the next at 3.64)\n  (11-22) twin, clean 0.77 J/m² at 0 K:\n    -0.01 eV, counted as 42.3 sites/nm² (in place of one Ru, 0.0 Å from site 2, with like sites only 2.65 Å apart, 12 neighbours at 2.60–2.74 Å and the next at 3.74)\n    +0.02 eV, counted as 8.5 sites/nm² (in place of one Ru, 0.0 Å from site 3, with like sites only 2.65 Å apart, 12 neighbours at 2.65–2.76 Å and the next at 3.81)\n    +0.03 eV, counted as 16.9 sites/nm² (in place of one Ru, 0.0 Å from site 1, with like sites only 2.50 Å apart, 11 neighbours at 2.50–2.76 Å and the next at 3.64)\n  Σ7(0001) twist, clean 1.19 J/m² at 0 K:\n    -0.02 eV, counted as 4.5 sites/nm² (in place of one Ru, 0.0 Å from site 16, with like sites only 2.68 Å apart, 12 neighbours at 2.59–2.72 Å and the next at 3.69)\n    +0.01 eV, counted as 4.5 sites/nm² (in place of one Ru, 0.1 Å from site 12, 12 neighbours at 2.62–2.77 Å and the next at 3.80)\n    +0.02 eV, counted as 6.8 sites/nm² (in place of one Ru, 0.0 Å from site 11, 12 neighbours at 2.62–2.91 Å and the next at 3.68)\nTo the three boundaries together, at 400 K and a quarter of a monolayer, the free energy of segregation is -0.03 eV. It would be -0.03 without the vibrations and thermal expansion, which are the learned potential's, on the structures that it relaxed.", "cells": [{"cell": "clean grain", "k_mesh": [5, 5, 5], "energy_eV": -565507.420461315, "stress_GPa": [[-0.1759, 0.0, -0.0], [0.0, -0.1759, -0.0], [-0.0, -0.0, -0.1115]], "total_site_moment_bohr_magnetons": 0.0, "start_made_by": "the ideal lattice", "start_angstrom": {"symbols": ["Ru", "Ru", "Ru", "Ru", "Ru", "Ru", "Ru", "Ru", "Ru", "Ru", "Ru", "Ru", "Ru", "Ru", "Ru", "Ru", "Ru", "Ru", "Ru", "Ru", "Ru", "Ru", "Ru", "Ru", "Ru", "Ru", "Ru", "Ru", "Ru", "Ru", "Ru", "Ru", "Ru", "Ru", "Ru", "Ru", "Ru", "Ru", "Ru", "Ru", "Ru", "Ru", "Ru", "Ru", "Ru", "Ru", "Ru", "Ru", "Ru", "Ru", "Ru", "Ru", "Ru", "Ru", "Ru", "Ru", "Ru", "Ru", "Ru", "Ru", "Ru", "Ru", "Ru", "Ru", "Ru", "Ru", "Ru", "Ru", "Ru", "Ru", "Ru", "Ru", "Ru", "Ru", "Ru", "Ru", "Ru", "Ru", "Ru", "Ru", "Ru", "Ru", "Ru", "Ru", "Ru", "Ru", "Ru", "Ru", "Ru", "Ru", "Ru", "Ru", "Ru", "Ru", "Ru", "Ru"], "cell": [[10.8148, 0.0, 0.0], [-5.4074, 9.365892, 0.0], [0.0, 0.0, 12.7848]], "positions": [[0.0, 0.0, 0.0], [0.0, 1.560982, 2.1308], [0.0, 0.0, 4.2616], [0.0, 1.560982, 6.3924], [0.0, 0.0, 8.5232], [0.0, 1.560982, 10.654], [-1.35185, 2.341473, 0.0], [-1.35185, 3.902455, 2.1308], [-1.35185, 2.341473, 4.2616], [-1.35185, 3.902455, 6.3924], [-1.35185, 2.341473, 8.5232], [-1.35185, 3.902455, 10.654], [-2.7037, 4.682946, 0.0], [-2.7037, 6.243928, 2.1308], [-2.7037, 4.682946, 4.2616], [-2.7037, 6.243928, 6.3924], [-2.7037, 4.682946, 8.5232], [-2.7037, 6.243928, 10.654], [-4.05555, 7.024419, 0.0], [-4.05555, 8.585401, 2.1308], [-4.05555, 7.024419, 4.2616], [-4.05555, 8.585401, 6.3924], [-4.05555, 7.024419, 8.5232], [-4.05555, 8.585401, 10.654], [2.7037, 0.0, 0.0], [2.7037, 1.560982, 2.1308], [2.7037, 0.0, 4.2616], [2.7037, 1.560982, 6.3924], [2.7037, 0.0, 8.5232], [2.7037, 1.560982, 10.654], [1.35185, 2.341473, 0.0], [1.35185, 3.902455, 2.1308], [1.35185, 2.341473, 4.2616], [1.35185, 3.902455, 6.3924], [1.35185, 2.341473, 8.5232], [1.35185, 3.902455, 10.654], [0.0, 4.682946, 0.0], [0.0, 6.243928, 2.1308], [0.0, 4.682946, 4.2616], [0.0, 6.243928, 6.3924], [0.0, 4.682946, 8.5232], [0.0, 6.243928, 10.654], [-1.35185, 7.024419, 0.0], [-1.35185, 8.585401, 2.1308], [-1.35185, 7.024419, 4.2616], [-1.35185, 8.585401, 6.3924], [-1.35185, 7.024419, 8.5232], [-1.35185, 8.585401, 10.654], [5.4074, 0.0, 0.0], [5.4074, 1.560982, 2.1308], [5.4074, 0.0, 4.2616], [5.4074, 1.560982, 6.3924], [5.4074, 0.0, 8.5232], [5.4074, 1.560982, 10.654], [4.05555, 2.341473, 0.0], [4.05555, 3.902455, 2.1308], [4.05555, 2.341473, 4.2616], [4.05555, 3.902455, 6.3924], [4.05555, 2.341473, 8.5232], [4.05555, 3.902455, 10.654], [2.7037, 4.682946, 0.0], [2.7037, 6.243928, 2.1308], [2.7037, 4.682946, 4.2616], [2.7037, 6.243928, 6.3924], [2.7037, 4.682946, 8.5232], [2.7037, 6.243928, 10.654], [1.35185, 7.024419, 0.0], [1.35185, 8.585401, 2.1308], [1.35185, 7.024419, 4.2616], [1.35185, 8.585401, 6.3924], [1.35185, 7.024419, 8.5232], [1.35185, 8.585401, 10.654], [8.1111, 0.0, 0.0], [8.1111, 1.560982, 2.1308], [8.1111, 0.0, 4.2616], [8.1111, 1.560982, 6.3924], [8.1111, 0.0, 8.5232], [8.1111, 1.560982, 10.654], [6.75925, 2.341473, 0.0], [6.75925, 3.902455, 2.1308], [6.75925, 2.341473, 4.2616], [6.75925, 3.902455, 6.3924], [6.75925, 2.341473, 8.5232], [6.75925, 3.902455, 10.654], [5.4074, 4.682946, 0.0], [5.4074, 6.243928, 2.1308], [5.4074, 4.682946, 4.2616], [5.4074, 6.243928, 6.3924], [5.4074, 4.682946, 8.5232], [5.4074, 6.243928, 10.654], [4.05555, 7.024419, 0.0], [4.05555, 8.585401, 2.1308], [4.05555, 7.024419, 4.2616], [4.05555, 8.585401, 6.3924], [4.05555, 7.024419, 8.5232], [4.05555, 8.585401, 10.654]]}, "relaxed_by_dft_angstrom": {"symbols": ["Ru", "Ru", "Ru", "Ru", "Ru", "Ru", "Ru", "Ru", "Ru", "Ru", "Ru", "Ru", "Ru", "Ru", "Ru", "Ru", "Ru", "Ru", "Ru", "Ru", "Ru", "Ru", "Ru", "Ru", "Ru", "Ru", "Ru", "Ru", "Ru", "Ru", "Ru", "Ru", "Ru", "Ru", "Ru", "Ru", "Ru", "Ru", "Ru", "Ru", "Ru", "Ru", "Ru", "Ru", "Ru", "Ru", "Ru", "Ru", "Ru", "Ru", "Ru", "Ru", "Ru", "Ru", "Ru", "Ru", "Ru", "Ru", "Ru", "Ru", "Ru", "Ru", "Ru", "Ru", "Ru", "Ru", "Ru", "Ru", "Ru", "Ru", "Ru", "Ru", "Ru", "Ru", "Ru", "Ru", "Ru", "Ru", "Ru", "Ru", "Ru", "Ru", "Ru", "Ru", "Ru", "Ru", "Ru", "Ru", "Ru", "Ru", "Ru", "Ru", "Ru", "Ru", "Ru", "Ru"], "cell": [[10.8148, 0.0, 0.0], [-5.4074, 9.365892, 0.0], [0.0, 0.0, 12.7848]], "positions": [[-0.0, -0.0, -0.0], [0.0, 1.560982, 2.1308], [-0.0, -0.0, 4.2616], [0.0, 1.560982, 6.3924], [-0.0, -0.0, 8.5232], [0.0, 1.560982, 10.654], [-1.35185, 2.341473, -0.0], [-1.35185, 3.902455, 2.1308], [-1.35185, 2.341473, 4.2616], [-1.35185, 3.902455, 6.3924], [-1.35185, 2.341473, 8.5232], [-1.35185, 3.902455, 10.654], [-2.7037, 4.682946, -0.0], [-2.7037, 6.243928, 2.1308], [-2.7037, 4.682946, 4.2616], [-2.7037, 6.243928, 6.3924], [-2.7037, 4.682946, 8.5232], [-2.7037, 6.243928, 10.654], [-4.05555, 7.024419, -0.0], [-4.05555, 8.585401, 2.1308], [-4.05555, 7.024419, 4.2616], [-4.05555, 8.585401, 6.3924], [-4.05555, 7.024419, 8.5232], [-4.05555, 8.585401, 10.654], [2.7037, -0.0, -0.0], [2.7037, 1.560982, 2.1308], [2.7037, -0.0, 4.2616], [2.7037, 1.560982, 6.3924], [2.7037, -0.0, 8.5232], [2.7037, 1.560982, 10.654], [1.35185, 2.341473, -0.0], [1.35185, 3.902455, 2.1308], [1.35185, 2.341473, 4.2616], [1.35185, 3.902455, 6.3924], [1.35185, 2.341473, 8.5232], [1.35185, 3.902455, 10.654], [-0.0, 4.682946, -0.0], [0.0, 6.243928, 2.1308], [-0.0, 4.682946, 4.2616], [0.0, 6.243928, 6.3924], [-0.0, 4.682946, 8.5232], [0.0, 6.243928, 10.654], [-1.35185, 7.024419, -0.0], [-1.35185, 8.585401, 2.1308], [-1.35185, 7.024419, 4.2616], [-1.35185, 8.585401, 6.3924], [-1.35185, 7.024419, 8.5232], [-1.35185, 8.585401, 10.654], [5.4074, -0.0, -0.0], [5.4074, 1.560982, 2.1308], [5.4074, -0.0, 4.2616], [5.4074, 1.560982, 6.3924], [5.4074, -0.0, 8.5232], [5.4074, 1.560982, 10.654], [4.05555, 2.341473, -0.0], [4.05555, 3.902455, 2.1308], [4.05555, 2.341473, 4.2616], [4.05555, 3.902455, 6.3924], [4.05555, 2.341473, 8.5232], [4.05555, 3.902455, 10.654], [2.7037, 4.682946, -0.0], [2.7037, 6.243928, 2.1308], [2.7037, 4.682946, 4.2616], [2.7037, 6.243928, 6.3924], [2.7037, 4.682946, 8.5232], [2.7037, 6.243928, 10.654], [1.35185, 7.024419, -0.0], [1.35185, 8.585401, 2.1308], [1.35185, 7.024419, 4.2616], [1.35185, 8.585401, 6.3924], [1.35185, 7.024419, 8.5232], [1.35185, 8.585401, 10.654], [8.1111, -0.0, -0.0], [8.1111, 1.560982, 2.1308], [8.1111, -0.0, 4.2616], [8.1111, 1.560982, 6.3924], [8.1111, -0.0, 8.5232], [8.1111, 1.560982, 10.654], [6.75925, 2.341473, -0.0], [6.75925, 3.902455, 2.1308], [6.75925, 2.341473, 4.2616], [6.75925, 3.902455, 6.3924], [6.75925, 2.341473, 8.5232], [6.75925, 3.902455, 10.654], [5.4074, 4.682946, -0.0], [5.4074, 6.243928, 2.1308], [5.4074, 4.682946, 4.2616], [5.4074, 6.243928, 6.3924], [5.4074, 4.682946, 8.5232], [5.4074, 6.243928, 10.654], [4.05555, 7.024419, -0.0], [4.05555, 8.585401, 2.1308], [4.05555, 7.024419, 4.2616], [4.05555, 8.585401, 6.3924], [4.05555, 7.024419, 8.5232], [4.05555, 8.585401, 10.654]]}}, {"cell": "grain with one Os", "site": "in place of one Ru, 12 neighbours at 2.64–2.71 Å and the next at 3.78", "energy_from_the_grain_eV": 0.0, "k_mesh": [5, 5, 5], "energy_eV": -571014.37659838, "stress_GPa": [[-0.3048, -0.0, -0.0], [-0.0, -0.3048, -0.0], [-0.0, -0.0, -0.2646]], "total_site_moment_bohr_magnetons": 0.0, "start_made_by": "relaxation in the learned potential PET-OMat", "start_angstrom": {"symbols": ["Os", "Ru", "Ru", "Ru", "Ru", "Ru", "Ru", "Ru", "Ru", "Ru", "Ru", "Ru", "Ru", "Ru", "Ru", "Ru", "Ru", "Ru", "Ru", "Ru", "Ru", "Ru", "Ru", "Ru", "Ru", "Ru", "Ru", "Ru", "Ru", "Ru", "Ru", "Ru", "Ru", "Ru", "Ru", "Ru", "Ru", "Ru", "Ru", "Ru", "Ru", "Ru", "Ru", "Ru", "Ru", "Ru", "Ru", "Ru", "Ru", "Ru", "Ru", "Ru", "Ru", "Ru", "Ru", "Ru", "Ru", "Ru", "Ru", "Ru", "Ru", "Ru", "Ru", "Ru", "Ru", "Ru", "Ru", "Ru", "Ru", "Ru", "Ru", "Ru", "Ru", "Ru", "Ru", "Ru", "Ru", "Ru", "Ru", "Ru", "Ru", "Ru", "Ru", "Ru", "Ru", "Ru", "Ru", "Ru", "Ru", "Ru", "Ru", "Ru", "Ru", "Ru", "Ru", "Ru"], "cell": [[10.8148, 0.0, 0.0], [-5.4074, 9.365892, 0.0], [0.0, 0.0, 12.7848]], "positions": [[0.000944, 0.003896, 0.004883], [0.000944, 1.567024, 2.136369], [0.000944, 0.003896, 4.267553], [0.000944, 1.564817, 6.397283], [0.000944, 0.003896, 8.527013], [0.000944, 1.567024, 10.658197], [-1.353741, 2.3456, 0.004883], [-1.350843, 3.905897, 2.135879], [-1.351492, 2.345626, 4.267722], [-1.35099, 3.906604, 6.397283], [-1.351492, 2.345626, 8.526845], [-1.350843, 3.905897, 10.658687], [-2.702519, 4.686979, 0.004883], [-2.703118, 6.248106, 2.135879], [-2.70247, 4.687008, 4.266302], [-2.702579, 6.247625, 6.397283], [-2.70247, 4.687008, 8.528265], [-2.703118, 6.248106, 10.658687], [-4.055823, 7.025745, 0.004883], [-4.052748, 8.588225, 2.136369], [-4.054677, 7.027679, 4.267722], [-4.054659, 8.589328, 6.397283], [-4.054677, 7.027679, 8.526845], [-4.052748, 8.588225, 10.658197], [2.706262, 0.006236, 0.004883], [2.706065, 1.565699, 2.138482], [2.705159, 0.004276, 4.267722], [2.705053, 1.565115, 6.397283], [2.705159, 0.004276, 8.526845], [2.706065, 1.565699, 10.656084], [1.355629, 2.3456, 0.004883], [1.352732, 3.905897, 2.135879], [1.353381, 2.345626, 4.267722], [1.352879, 3.906604, 6.397283], [1.353381, 2.345626, 8.526845], [1.352732, 3.905897, 10.658687], [0.000944, 4.686067, 0.004883], [0.000944, 6.247824, 2.135151], [0.000944, 4.687093, 4.266935], [0.000944, 6.247824, 6.397283], [0.000944, 4.687093, 8.527631], [0.000944, 6.247824, 10.659415], [-1.351577, 7.028703, 0.004883], [-1.35133, 8.58947, 2.135879], [-1.350689, 7.02819, 4.266935], [-1.350645, 8.589244, 6.397283], [-1.350689, 7.02819, 8.527631], [-1.35133, 8.58947, 10.658687], [5.408344, 0.003623, 0.004883], [5.408344, 1.565031, 2.13551], [5.408344, 0.003566, 4.266302], [5.408344, 1.564753, 6.397283], [5.408344, 0.003566, 8.528265], [5.408344, 1.565031, 10.659057], [4.055671, 2.344894, 0.004883], [4.056626, 3.906275, 2.13551], [4.056861, 2.345581, 4.266792], [4.056386, 3.906414, 6.397283], [4.056861, 2.345581, 8.527774], [4.056626, 3.906275, 10.659057], [2.704407, 4.686979, 0.004883], [2.705006, 6.248106, 2.135879], [2.704358, 4.687008, 4.266302], [2.704468, 6.247625, 6.397283], [2.704358, 4.687008, 8.528265], [2.705006, 6.248106, 10.658687], [1.353466, 7.028703, 0.004883], [1.353219, 8.58947, 2.135879], [1.352577, 7.02819, 4.266935], [1.352533, 8.589244, 6.397283], [1.352577, 7.02819, 8.527631], [1.353219, 8.58947, 10.658687], [8.110427, 0.006236, 0.004883], [8.110623, 1.565699, 2.138482], [8.111529, 0.004276, 4.267722], [8.111635, 1.565115, 6.397283], [8.111529, 0.004276, 8.526845], [8.110623, 1.565699, 10.656084], [6.761017, 2.344894, 0.004883], [6.760062, 3.906275, 2.13551], [6.759827, 2.345581, 4.266792], [6.760302, 3.906414, 6.397283], [6.759827, 2.345581, 8.527774], [6.760062, 3.906275, 10.659057], [5.408344, 4.687793, 0.004883], [5.408344, 6.246183, 2.138482], [5.408344, 4.686418, 4.266792], [5.408344, 6.247352, 6.397283], [5.408344, 4.686418, 8.527774], [5.408344, 6.246183, 10.656084], [4.057712, 7.025745, 0.004883], [4.054636, 8.588225, 2.136369], [4.056565, 7.027679, 4.267722], [4.056547, 8.589328, 6.397283], [4.056565, 7.027679, 8.526845], [4.054636, 8.588225, 10.658197]]}, "relaxed_by_dft_angstrom": {"symbols": ["Os", "Ru", "Ru", "Ru", "Ru", "Ru", "Ru", "Ru", "Ru", "Ru", "Ru", "Ru", "Ru", "Ru", "Ru", "Ru", "Ru", "Ru", "Ru", "Ru", "Ru", "Ru", "Ru", "Ru", "Ru", "Ru", "Ru", "Ru", "Ru", "Ru", "Ru", "Ru", "Ru", "Ru", "Ru", "Ru", "Ru", "Ru", "Ru", "Ru", "Ru", "Ru", "Ru", "Ru", "Ru", "Ru", "Ru", "Ru", "Ru", "Ru", "Ru", "Ru", "Ru", "Ru", "Ru", "Ru", "Ru", "Ru", "Ru", "Ru", "Ru", "Ru", "Ru", "Ru", "Ru", "Ru", "Ru", "Ru", "Ru", "Ru", "Ru", "Ru", "Ru", "Ru", "Ru", "Ru", "Ru", "Ru", "Ru", "Ru", "Ru", "Ru", "Ru", "Ru", "Ru", "Ru", "Ru", "Ru", "Ru", "Ru", "Ru", "Ru", "Ru", "Ru", "Ru", "Ru"], "cell": [[10.8148, 0.0, 0.0], [-5.4074, 9.365892, 0.0], [0.0, 0.0, 12.7848]], "positions": [[0.000944, 0.003896, 0.004883], [0.000944, 1.567024, 2.136369], [0.000944, 0.003896, 4.267553], [0.000944, 1.564817, 6.397283], [0.000944, 0.003896, 8.527013], [0.000944, 1.567024, 10.658197], [-1.353741, 2.3456, 0.004883], [-1.350843, 3.905897, 2.135879], [-1.351492, 2.345626, 4.267722], [-1.35099, 3.906604, 6.397283], [-1.351492, 2.345626, 8.526845], [-1.350843, 3.905897, 10.658687], [-2.702519, 4.686979, 0.004883], [-2.703118, 6.248106, 2.135879], [-2.70247, 4.687008, 4.266302], [-2.702579, 6.247625, 6.397283], [-2.70247, 4.687008, 8.528265], [-2.703118, 6.248106, 10.658687], [-4.055823, 7.025745, 0.004883], [-4.052748, 8.588225, 2.136369], [-4.054677, 7.027679, 4.267722], [-4.054659, 8.589328, 6.397283], [-4.054677, 7.027679, 8.526845], [-4.052748, 8.588225, 10.658197], [2.706261, 0.006236, 0.004883], [2.706065, 1.565699, 2.138482], [2.705159, 0.004276, 4.267722], [2.705053, 1.565115, 6.397283], [2.705159, 0.004276, 8.526845], [2.706065, 1.565699, 10.656084], [1.355629, 2.3456, 0.004883], [1.352731, 3.905897, 2.135879], [1.353381, 2.345626, 4.267722], [1.352879, 3.906604, 6.397283], [1.353381, 2.345626, 8.526845], [1.352731, 3.905897, 10.658687], [0.000944, 4.686067, 0.004883], [0.000944, 6.247824, 2.135151], [0.000944, 4.687093, 4.266935], [0.000944, 6.247824, 6.397283], [0.000944, 4.687093, 8.527631], [0.000944, 6.247824, 10.659415], [-1.351577, 7.028703, 0.004883], [-1.351331, 8.58947, 2.135879], [-1.350689, 7.02819, 4.266935], [-1.350645, 8.589244, 6.397283], [-1.350689, 7.02819, 8.527631], [-1.351331, 8.58947, 10.658687], [5.408344, 0.003623, 0.004883], [5.408344, 1.565031, 2.13551], [5.408344, 0.003566, 4.266302], [5.408344, 1.564753, 6.397283], [5.408344, 0.003566, 8.528265], [5.408344, 1.565031, 10.659057], [4.055671, 2.344894, 0.004883], [4.056626, 3.906275, 2.13551], [4.056861, 2.345581, 4.266792], [4.056386, 3.906414, 6.397283], [4.056861, 2.345581, 8.527774], [4.056626, 3.906275, 10.659057], [2.704407, 4.686979, 0.004883], [2.705006, 6.248106, 2.135879], [2.704358, 4.687008, 4.266302], [2.704468, 6.247625, 6.397283], [2.704358, 4.687008, 8.528265], [2.705006, 6.248106, 10.658687], [1.353466, 7.028703, 0.004883], [1.353219, 8.58947, 2.135879], [1.352577, 7.02819, 4.266935], [1.352533, 8.589244, 6.397283], [1.352577, 7.02819, 8.527631], [1.353219, 8.58947, 10.658687], [8.110427, 0.006236, 0.004883], [8.110623, 1.565699, 2.138482], [8.111529, 0.004276, 4.267722], [8.111635, 1.565115, 6.397283], [8.111529, 0.004276, 8.526845], [8.110623, 1.565699, 10.656084], [6.761017, 2.344894, 0.004883], [6.760062, 3.906275, 2.13551], [6.759827, 2.345581, 4.266792], [6.760302, 3.906414, 6.397283], [6.759827, 2.345581, 8.527774], [6.760062, 3.906275, 10.659057], [5.408344, 4.687793, 0.004883], [5.408344, 6.246183, 2.138482], [5.408344, 4.686418, 4.266792], [5.408344, 6.247352, 6.397283], [5.408344, 4.686418, 8.527774], [5.408344, 6.246183, 10.656084], [4.057712, 7.025745, 0.004883], [4.054636, 8.588225, 2.136369], [4.056565, 7.027679, 4.267722], [4.056547, 8.589328, 6.397283], [4.056565, 7.027679, 8.526845], [4.054636, 8.588225, 10.658197]]}}, {"cell": "clean Σ7(21-30) tilt boundary", "k_mesh": [4, 5, 2], "energy_eV": -518367.3519199305, "stress_GPa": [[-1.9468, 0.0, -0.1943], [0.0, -1.3993, 0.0], [-0.1943, 0.0, 0.2941]], "total_site_moment_bohr_magnetons": 0.0, "start_made_by": "relaxation in the learned potential PET-OMat", "start_angstrom": {"symbols": ["Ru", "Ru", "Ru", "Ru", "Ru", "Ru", "Ru", "Ru", "Ru", "Ru", "Ru", "Ru", "Ru", "Ru", "Ru", "Ru", "Ru", "Ru", "Ru", "Ru", "Ru", "Ru", "Ru", "Ru", "Ru", "Ru", "Ru", "Ru", "Ru", "Ru", "Ru", "Ru", "Ru", "Ru", "Ru", "Ru", "Ru", "Ru", "Ru", "Ru", "Ru", "Ru", "Ru", "Ru", "Ru", "Ru", "Ru", "Ru", "Ru", "Ru", "Ru", "Ru", "Ru", "Ru", "Ru", "Ru", "Ru", "Ru", "Ru", "Ru", "Ru", "Ru", "Ru", "Ru", "Ru", "Ru", "Ru", "Ru", "Ru", "Ru", "Ru", "Ru", "Ru", "Ru", "Ru", "Ru", "Ru", "Ru", "Ru", "Ru", "Ru", "Ru", "Ru", "Ru", "Ru", "Ru", "Ru", "Ru"], "cell": [[8.5232, 0.0, 0.0], [0.0, 7.153318, 0.0], [1.70464, 0.0, 19.963102]], "positions": [[2.776011, 2.467743, 15.39918], [4.81435, 0.773659, 15.719902], [2.808859, 4.809463, 16.422258], [4.910156, 3.308868, 16.615351], [2.728512, 0.270566, 17.133561], [4.891483, 5.930057, 17.470215], [2.756211, 2.788362, 18.078582], [4.881137, 1.284975, 18.338855], [2.767071, 5.379304, 18.95498], [4.892705, 3.832356, 19.229319], [2.755168, 0.773532, 19.828741], [3.191268, 6.391709, 0.158224], [1.053731, 3.332886, 0.757645], [3.179365, 1.785938, 1.031984], [1.065299, 5.880266, 1.648109], [3.190225, 4.376879, 1.908382], [1.054953, 1.235184, 2.516749], [3.217925, 6.894676, 2.853404], [1.03628, 3.856374, 3.371614], [3.137577, 2.355778, 3.564706], [1.132086, 6.391582, 4.267062], [3.170425, 4.697498, 4.587784], [1.891945, 6.044402, 14.569336], [4.115206, 4.350318, 14.248614], [1.859097, 1.232805, 13.546257], [4.0194, 6.885527, 13.353165], [1.939445, 3.847225, 12.834955], [4.038073, 2.353398, 12.4983], [1.911745, 6.365021, 11.889934], [4.048419, 4.861634, 11.62966], [1.900885, 1.802645, 11.013536], [4.036851, 0.255697, 10.739197], [1.912788, 4.350191, 10.139775], [4.033648, 2.81505, 9.847189], [1.909585, 6.909545, 9.247768], [4.045551, 5.362597, 8.973429], [1.898017, 2.303607, 8.357304], [4.034691, 0.800221, 8.097031], [1.908363, 4.811843, 7.488664], [4.006992, 3.318017, 7.15201], [1.927036, 0.279715, 6.6338], [4.087339, 5.932437, 6.440707], [1.83123, 2.814923, 5.738351], [4.054491, 1.120839, 5.417629], [7.037611, 2.467743, 15.39918], [9.07595, 0.773659, 15.719902], [7.070459, 4.809463, 16.422258], [9.171756, 3.308868, 16.615351], [6.990112, 0.270566, 17.133561], [9.153083, 5.930057, 17.470215], [7.017811, 2.788362, 18.078582], [9.142737, 1.284975, 18.338855], [7.028671, 5.379304, 18.95498], [9.154305, 3.832356, 19.229319], [7.016768, 0.773532, 19.828741], [7.452868, 6.391709, 0.158224], [5.315331, 3.332886, 0.757645], [7.440965, 1.785938, 1.031984], [5.326899, 5.880266, 1.648109], [7.451825, 4.376879, 1.908382], [5.316553, 1.235184, 2.516749], [7.479525, 6.894676, 2.853404], [5.29788, 3.856374, 3.371614], [7.399177, 2.355778, 3.564706], [5.393686, 6.391582, 4.267062], [7.432025, 4.697498, 4.587784], [6.153545, 6.044402, 14.569336], [8.376806, 4.350318, 14.248614], [6.120697, 1.232805, 13.546257], [8.281, 6.885527, 13.353165], [6.201045, 3.847225, 12.834955], [8.299673, 2.353398, 12.4983], [6.173345, 6.365021, 11.889934], [8.310019, 4.861634, 11.62966], [6.162485, 1.802645, 11.013536], [8.298451, 0.255697, 10.739197], [6.174388, 4.350191, 10.139775], [8.295248, 2.81505, 9.847189], [6.171185, 6.909545, 9.247768], [8.307151, 5.362597, 8.973429], [6.159617, 2.303607, 8.357304], [8.296291, 0.800221, 8.097031], [6.169963, 4.811843, 7.488664], [8.268592, 3.318017, 7.15201], [6.188636, 0.279715, 6.6338], [8.348939, 5.932437, 6.440707], [6.09283, 2.814923, 5.738351], [8.316091, 1.120839, 5.417629]]}, "relaxed_by_dft_angstrom": {"symbols": ["Ru", "Ru", "Ru", "Ru", "Ru", "Ru", "Ru", "Ru", "Ru", "Ru", "Ru", "Ru", "Ru", "Ru", "Ru", "Ru", "Ru", "Ru", "Ru", "Ru", "Ru", "Ru", "Ru", "Ru", "Ru", "Ru", "Ru", "Ru", "Ru", "Ru", "Ru", "Ru", "Ru", "Ru", "Ru", "Ru", "Ru", "Ru", "Ru", "Ru", "Ru", "Ru", "Ru", "Ru", "Ru", "Ru", "Ru", "Ru", "Ru", "Ru", "Ru", "Ru", "Ru", "Ru", "Ru", "Ru", "Ru", "Ru", "Ru", "Ru", "Ru", "Ru", "Ru", "Ru", "Ru", "Ru", "Ru", "Ru", "Ru", "Ru", "Ru", "Ru", "Ru", "Ru", "Ru", "Ru", "Ru", "Ru", "Ru", "Ru", "Ru", "Ru", "Ru", "Ru", "Ru", "Ru", "Ru", "Ru"], "cell": [[8.5232, 0.0, 0.0], [0.0, 7.153318, 0.0], [1.70464, 0.0, 19.963102]], "positions": [[2.792939, 2.470579, 15.385663], [4.820038, 0.774963, 15.722525], [2.79721, 4.809615, 16.422747], [4.915034, 3.316141, 16.624051], [2.727698, 0.266132, 17.116726], [4.895806, 5.927528, 17.459346], [2.752251, 2.7919, 18.072593], [4.882865, 1.288611, 18.333454], [2.772863, 5.387952, 18.953972], [4.893718, 3.840813, 19.221853], [2.755332, 0.76991, 19.826138], [3.191104, 6.395331, 0.160826], [1.052719, 3.324428, 0.765111], [3.173573, 1.777289, 1.032992], [1.063571, 5.87663, 1.65351], [3.194185, 4.373341, 1.914371], [1.05063, 1.237713, 2.527618], [3.218738, 6.89911, 2.870238], [1.031402, 3.849101, 3.362913], [3.149226, 2.355627, 3.564217], [1.126398, 6.390279, 4.264439], [3.153497, 4.694662, 4.601301], [1.875017, 6.047238, 14.582852], [4.109518, 4.351622, 14.24599], [1.870746, 1.232956, 13.545768], [4.014522, 6.8928, 13.344464], [1.940258, 3.842791, 12.851789], [4.03375, 2.350869, 12.509169], [1.915705, 6.368559, 11.895922], [4.046691, 4.86527, 11.635061], [1.895093, 1.811293, 11.014543], [4.035839, 0.264154, 10.746662], [1.912624, 4.346569, 10.142377], [4.033812, 2.818672, 9.844587], [1.910598, 6.901087, 9.240302], [4.051343, 5.353948, 8.972421], [1.899745, 2.299971, 8.351903], [4.030731, 0.796682, 8.091042], [1.912686, 4.814372, 7.477795], [4.006178, 3.322451, 7.135175], [1.931914, 0.272442, 6.6425], [4.07569, 5.932286, 6.441196], [1.836918, 2.81362, 5.740974], [4.071419, 1.118003, 5.404112], [7.054539, 2.470579, 15.385663], [9.081638, 0.774963, 15.722525], [7.05881, 4.809615, 16.422747], [9.176634, 3.316141, 16.624051], [6.989298, 0.266132, 17.116726], [9.157406, 5.927528, 17.459346], [7.013851, 2.7919, 18.072593], [9.144465, 1.288611, 18.333454], [7.034463, 5.387952, 18.953972], [9.155318, 3.840813, 19.221853], [7.016932, 0.76991, 19.826138], [7.452704, 6.395331, 0.160826], [5.314319, 3.324428, 0.765111], [7.435173, 1.777289, 1.032992], [5.325171, 5.87663, 1.65351], [7.455785, 4.373341, 1.914371], [5.31223, 1.237713, 2.527618], [7.480338, 6.89911, 2.870238], [5.293002, 3.849101, 3.362913], [7.410826, 2.355627, 3.564217], [5.387998, 6.390279, 4.264439], [7.415097, 4.694662, 4.601301], [6.136617, 6.047238, 14.582852], [8.371118, 4.351622, 14.24599], [6.132346, 1.232956, 13.545768], [8.276122, 6.8928, 13.344464], [6.201858, 3.842791, 12.851789], [8.29535, 2.350869, 12.509169], [6.177305, 6.368559, 11.895922], [8.308291, 4.86527, 11.635061], [6.156693, 1.811293, 11.014543], [8.297439, 0.264154, 10.746662], [6.174224, 4.346569, 10.142377], [8.295412, 2.818672, 9.844587], [6.172198, 6.901087, 9.240302], [8.312943, 5.353948, 8.972421], [6.161345, 2.299971, 8.351903], [8.292331, 0.796682, 8.091042], [6.174286, 4.814372, 7.477795], [8.267778, 3.322451, 7.135175], [6.193514, 0.272442, 6.6425], [8.33729, 5.932286, 6.441196], [6.098518, 2.81362, 5.740974], [8.333019, 1.118003, 5.404112]]}}, {"cell": "Σ7(21-30) tilt boundary with one Os", "site": "in place of one Ru, 0.0 Å from site 8, with like sites only 2.66 Å apart, 12 neighbours at 2.63–2.73 Å and the next at 3.63", "energy_from_the_grain_eV": 0.024, "k_mesh": [4, 5, 2], "energy_eV": -523874.2841305459, "stress_GPa": [[-2.1007, -0.0082, -0.1373], [-0.0082, -1.5291, -0.0081], [-0.1373, -0.0081, 0.1232]], "total_site_moment_bohr_magnetons": 0.0, "start_made_by": "relaxation in the learned potential PET-OMat", "start_angstrom": {"symbols": ["Ru", "Ru", "Ru", "Ru", "Ru", "Ru", "Ru", "Ru", "Ru", "Ru", "Ru", "Ru", "Ru", "Ru", "Ru", "Ru", "Ru", "Ru", "Ru", "Ru", "Ru", "Ru", "Ru", "Ru", "Ru", "Ru", "Ru", "Ru", "Ru", "Ru", "Ru", "Ru", "Ru", "Ru", "Os", "Ru", "Ru", "Ru", "Ru", "Ru", "Ru", "Ru", "Ru", "Ru", "Ru", "Ru", "Ru", "Ru", "Ru", "Ru", "Ru", "Ru", "Ru", "Ru", "Ru", "Ru", "Ru", "Ru", "Ru", "Ru", "Ru", "Ru", "Ru", "Ru", "Ru", "Ru", "Ru", "Ru", "Ru", "Ru", "Ru", "Ru", "Ru", "Ru", "Ru", "Ru", "Ru", "Ru", "Ru", "Ru", "Ru", "Ru", "Ru", "Ru", "Ru", "Ru", "Ru", "Ru"], "cell": [[8.5232, 0.0, 0.0], [0.0, 7.153318, 0.0], [1.70464, 0.0, 19.963102]], "positions": [[2.79318, 2.473028, 15.391475], [4.819729, 0.778642, 15.728643], [2.797676, 4.811349, 16.428654], [4.915405, 3.318931, 16.630731], [2.727717, 0.268728, 17.122698], [4.896357, 5.929763, 17.465149], [2.752264, 2.793972, 18.077713], [4.882868, 1.291347, 18.339462], [2.772576, 5.389734, 18.959381], [4.893684, 3.842988, 19.22756], [2.75507, 0.771633, 19.831575], [3.190904, 6.397124, 0.167008], [1.052525, 3.326121, 0.769919], [3.173309, 1.778796, 1.038272], [1.063696, 5.878208, 1.658381], [3.193927, 4.374539, 1.919771], [1.05108, 1.238721, 2.532628], [3.218789, 6.900866, 2.87643], [1.031063, 3.850558, 3.367366], [3.14774, 2.356867, 3.569191], [1.126004, 6.391976, 4.269034], [3.153026, 4.696314, 4.60818], [1.87454, 6.049811, 14.590682], [4.109758, 4.354215, 14.253234], [1.870492, 1.235582, 13.55235], [4.014032, 6.894516, 13.352014], [1.939977, 3.846636, 12.860459], [4.033077, 2.35355, 12.515707], [1.915296, 6.369116, 11.903508], [4.04857, 4.865623, 11.643727], [1.89494, 1.813374, 11.018867], [4.037134, 0.267402, 10.756171], [1.91225, 4.348551, 10.151384], [4.035155, 2.824085, 9.852211], [1.91007, 6.905363, 9.245504], [4.050775, 5.356296, 8.976811], [1.900644, 2.307094, 8.359521], [4.031496, 0.802954, 8.094442], [1.913036, 4.82078, 7.479497], [4.005743, 3.327021, 7.141894], [1.931844, 0.27507, 6.643874], [4.077871, 5.936631, 6.443782], [1.837322, 2.815159, 5.746143], [4.073639, 1.121967, 5.409168], [7.054206, 2.47304, 15.39159], [9.081067, 0.778574, 15.728544], [7.059139, 4.811338, 16.428672], [9.177007, 3.318804, 16.630496], [6.989249, 0.268624, 17.122703], [9.157917, 5.929757, 17.464972], [7.01394, 2.793966, 18.077714], [9.144403, 1.291373, 18.339413], [7.034262, 5.389656, 18.959417], [9.155203, 3.843013, 19.227423], [7.016598, 0.771662, 19.831567], [7.452406, 6.397126, 0.166927], [5.313794, 3.326214, 0.770019], [7.434894, 1.77881, 1.038107], [5.324996, 5.878193, 1.658685], [7.455655, 4.374412, 1.91902], [5.312622, 1.238843, 2.53273], [7.480405, 6.90084, 2.875324], [5.292664, 3.850819, 3.367471], [7.409369, 2.356898, 3.569204], [5.388553, 6.39254, 4.268821], [7.41479, 4.696615, 4.606178], [6.136103, 6.050837, 14.590147], [8.370105, 4.353976, 14.253079], [6.132181, 1.235902, 13.551361], [8.275402, 6.894362, 13.351825], [6.201567, 3.84355, 12.859629], [8.296083, 2.353498, 12.515346], [6.177024, 6.370024, 11.903251], [8.306416, 4.865694, 11.643605], [6.156605, 1.815628, 11.019852], [8.296036, 0.267303, 10.755646], [6.173997, 4.349831, 10.149395], [8.293744, 2.824031, 9.851996], [6.171691, 6.905119, 9.245667], [8.31316, 5.355803, 8.976461], [6.161831, 2.305588, 8.358079], [8.292648, 0.802907, 8.09524], [6.175052, 4.818732, 7.481968], [8.269117, 3.326602, 7.142423], [6.194292, 0.276845, 6.646382], [8.333032, 5.936119, 6.44328], [6.099145, 2.817405, 5.747161], [8.334285, 1.121472, 5.408666]]}, "relaxed_by_dft_angstrom": {"symbols": ["Ru", "Ru", "Ru", "Ru", "Ru", "Ru", "Ru", "Ru", "Ru", "Ru", "Ru", "Ru", "Ru", "Ru", "Ru", "Ru", "Ru", "Ru", "Ru", "Ru", "Ru", "Ru", "Ru", "Ru", "Ru", "Ru", "Ru", "Ru", "Ru", "Ru", "Ru", "Ru", "Ru", "Ru", "Os", "Ru", "Ru", "Ru", "Ru", "Ru", "Ru", "Ru", "Ru", "Ru", "Ru", "Ru", "Ru", "Ru", "Ru", "Ru", "Ru", "Ru", "Ru", "Ru", "Ru", "Ru", "Ru", "Ru", "Ru", "Ru", "Ru", "Ru", "Ru", "Ru", "Ru", "Ru", "Ru", "Ru", "Ru", "Ru", "Ru", "Ru", "Ru", "Ru", "Ru", "Ru", "Ru", "Ru", "Ru", "Ru", "Ru", "Ru", "Ru", "Ru", "Ru", "Ru", "Ru", "Ru"], "cell": [[8.5232, 0.0, 0.0], [0.0, 7.153318, 0.0], [1.70464, 0.0, 19.963102]], "positions": [[2.78864, 2.473583, 15.395137], [4.81979, 0.776443, 15.728705], [2.796798, 4.812517, 16.430421], [4.912281, 3.317554, 16.630538], [2.727059, 0.269454, 17.122849], [4.894506, 5.930649, 17.466229], [2.751334, 2.79412, 18.079786], [4.882222, 1.291636, 18.339378], [2.77354, 5.390411, 18.959941], [4.892387, 3.843001, 19.228129], [2.7544, 0.77223, 19.831513], [3.191076, 6.396588, 0.166931], [1.05289, 3.326177, 0.770223], [3.171956, 1.778653, 1.038341], [1.063321, 5.877263, 1.659033], [3.194299, 4.374949, 1.919094], [1.051226, 1.238438, 2.532515], [3.218185, 6.899832, 2.875273], [1.033634, 3.850767, 3.367939], [3.148856, 2.356513, 3.568135], [1.12544, 6.391496, 4.269298], [3.15763, 4.695221, 4.604286], [1.879979, 6.051315, 14.588633], [4.110425, 4.352922, 14.253158], [1.871031, 1.237301, 13.552887], [4.017443, 6.894585, 13.35203], [1.940821, 3.849345, 12.860008], [4.034313, 2.354661, 12.513435], [1.916866, 6.370314, 11.901353], [4.048829, 4.868029, 11.644484], [1.894103, 1.812698, 11.018272], [4.035901, 0.266741, 10.754362], [1.913926, 4.351029, 10.15234], [4.034732, 2.823818, 9.851219], [1.909419, 6.905496, 9.247856], [4.04921, 5.357398, 8.976914], [1.900705, 2.305541, 8.360093], [4.029665, 0.800906, 8.096346], [1.913237, 4.820178, 7.481086], [4.004947, 3.325963, 7.140843], [1.930073, 0.276878, 6.643412], [4.076977, 5.93606, 6.443841], [1.834538, 2.81695, 5.745127], [4.069949, 1.120952, 5.409887], [7.049667, 2.473252, 15.394141], [9.079819, 0.776538, 15.729444], [7.057952, 4.812528, 16.429656], [9.173718, 3.317721, 16.630392], [6.988585, 0.269425, 17.123633], [9.155786, 5.930508, 17.466074], [7.012843, 2.794119, 18.079687], [9.144001, 1.291784, 18.339635], [7.03512, 5.390373, 18.959808], [9.153965, 3.842946, 19.227938], [7.016006, 0.772387, 19.83146], [7.452678, 6.39654, 0.166933], [5.314478, 3.326059, 0.770276], [7.433637, 1.778552, 1.038339], [5.32472, 5.877058, 1.659251], [7.45603, 4.374731, 1.918794], [5.312676, 1.238474, 2.532076], [7.480119, 6.899968, 2.874331], [5.295366, 3.850934, 3.368305], [7.409948, 2.356781, 3.568648], [5.388393, 6.392389, 4.269003], [7.419076, 4.695772, 4.602815], [6.141937, 6.051015, 14.586442], [8.372075, 4.352729, 14.252742], [6.132578, 1.236708, 13.550048], [8.278814, 6.894661, 13.351482], [6.202409, 3.846116, 12.859022], [8.297372, 2.354678, 12.513405], [6.17831, 6.369716, 11.90183], [8.307474, 4.868135, 11.64388], [6.156094, 1.816171, 11.019208], [8.300177, 0.26716, 10.75361], [6.174897, 4.350983, 10.149677], [8.294268, 2.823815, 9.850639], [6.171169, 6.904962, 9.246455], [8.317181, 5.357277, 8.976792], [6.161856, 2.305255, 8.358876], [8.293876, 0.80101, 8.096226], [6.17328, 4.816878, 7.481627], [8.26879, 3.325778, 7.142075], [6.192228, 0.275106, 6.647094], [8.33518, 5.933694, 6.44448], [6.098281, 2.816923, 5.747437], [8.327513, 1.119159, 5.410658]]}}, {"cell": "Σ7(21-30) tilt boundary with one Os", "site": "in place of one Ru, 0.0 Å from site 5, 12 neighbours at 2.60–3.14 Å and the next at 3.67", "energy_from_the_grain_eV": 0.029, "k_mesh": [4, 5, 2], "energy_eV": -523874.2793253822, "stress_GPa": [[-2.0936, -0.0016, -0.1537], [-0.0016, -1.4954, -0.051], [-0.1537, -0.051, 0.0799]], "total_site_moment_bohr_magnetons": 0.0, "start_made_by": "relaxation in the learned potential PET-OMat", "start_angstrom": {"symbols": ["Ru", "Ru", "Ru", "Ru", "Ru", "Ru", "Ru", "Ru", "Ru", "Ru", "Ru", "Ru", "Ru", "Ru", "Ru", "Ru", "Ru", "Ru", "Ru", "Ru", "Ru", "Ru", "Ru", "Ru", "Ru", "Ru", "Ru", "Ru", "Ru", "Ru", "Ru", "Ru", "Ru", "Ru", "Ru", "Ru", "Ru", "Ru", "Ru", "Ru", "Ru", "Ru", "Ru", "Ru", "Ru", "Ru", "Ru", "Ru", "Ru", "Ru", "Ru", "Ru", "Ru", "Ru", "Ru", "Ru", "Ru", "Ru", "Ru", "Ru", "Os", "Ru", "Ru", "Ru", "Ru", "Ru", "Ru", "Ru", "Ru", "Ru", "Ru", "Ru", "Ru", "Ru", "Ru", "Ru", "Ru", "Ru", "Ru", "Ru", "Ru", "Ru", "Ru", "Ru", "Ru", "Ru", "Ru", "Ru"], "cell": [[8.5232, 0.0, 0.0], [0.0, 7.153318, 0.0], [1.70464, 0.0, 19.963102]], "positions": [[2.7938, 2.472269, 15.39026], [4.819226, 0.778525, 15.72729], [2.79779, 4.809973, 16.426771], [4.916166, 3.317533, 16.629366], [2.728046, 0.268172, 17.121053], [4.89692, 5.928963, 17.462131], [2.752968, 2.792882, 18.076344], [4.884341, 1.289588, 18.338561], [2.773346, 5.388383, 18.956825], [4.894566, 3.842423, 19.225672], [2.755931, 0.770064, 19.829251], [3.189483, 6.394301, 0.163133], [1.053468, 3.326636, 0.769706], [3.173855, 1.778399, 1.035292], [1.064289, 5.877985, 1.655601], [3.194067, 4.37552, 1.917269], [1.052111, 1.238653, 2.531983], [3.216633, 6.897512, 2.8738], [1.034112, 3.855938, 3.366867], [3.147589, 2.358708, 3.571721], [1.126554, 6.3946, 4.272517], [3.158057, 4.699045, 4.605112], [1.874097, 6.050523, 14.589299], [4.108969, 4.35497, 14.251919], [1.869725, 1.235892, 13.550705], [4.013515, 6.895486, 13.351107], [1.939187, 3.84502, 12.858709], [4.032912, 2.353983, 12.516441], [1.91472, 6.371513, 11.902496], [4.045856, 4.867491, 11.641689], [1.894068, 1.814759, 11.020652], [4.034867, 0.267214, 10.754018], [1.911446, 4.35013, 10.14917], [4.032704, 2.822424, 9.852249], [1.909458, 6.904881, 9.246997], [4.050368, 5.357665, 8.979351], [1.899037, 2.30373, 8.359161], [4.029807, 0.801831, 8.098216], [1.912131, 4.819248, 7.485974], [4.005324, 3.326693, 7.144466], [1.93064, 0.276979, 6.649538], [4.071726, 5.937907, 6.448498], [1.837729, 2.819702, 5.748233], [4.072326, 1.123963, 5.413992], [7.055351, 2.472109, 15.389802], [9.081741, 0.778657, 15.727427], [7.059508, 4.809573, 16.427617], [9.177521, 3.317603, 16.629638], [6.989821, 0.266701, 17.118345], [9.158619, 5.92904, 17.462463], [7.014744, 2.792453, 18.076135], [9.144603, 1.289779, 18.339367], [7.034982, 5.390352, 18.956895], [9.155993, 3.842534, 19.226015], [7.017432, 0.769982, 19.835248], [7.455258, 6.394339, 0.163788], [5.314816, 3.325323, 0.767281], [7.436675, 1.778854, 1.036246], [5.32711, 5.877051, 1.656692], [7.45733, 4.375134, 1.917983], [5.313634, 1.241825, 2.536105], [7.482111, 6.899997, 2.874012], [5.294906, 3.846225, 3.36377], [7.414437, 2.357881, 3.57593], [5.385476, 6.394264, 4.273404], [7.415157, 4.700134, 4.606351], [6.135726, 6.050943, 14.589881], [8.370274, 4.354966, 14.252173], [6.131217, 1.235963, 13.550637], [8.275016, 6.895497, 13.351152], [6.200833, 3.845071, 12.85864], [8.294581, 2.354016, 12.516478], [6.176161, 6.37153, 11.902499], [8.307437, 4.867559, 11.641809], [6.155587, 1.814625, 11.020808], [8.296306, 0.267242, 10.753873], [6.173115, 4.350046, 10.149031], [8.294208, 2.822254, 9.852246], [6.170718, 6.904897, 9.246835], [8.311952, 5.357671, 8.979513], [6.160913, 2.303764, 8.358468], [8.291503, 0.800811, 8.098921], [6.173601, 4.818866, 7.485181], [8.267517, 3.326181, 7.144207], [6.192947, 0.275665, 6.64925], [8.335644, 5.935675, 6.448116], [6.098292, 2.819631, 5.750481], [8.3342, 1.122589, 5.415508]]}, "relaxed_by_dft_angstrom": {"symbols": ["Ru", "Ru", "Ru", "Ru", "Ru", "Ru", "Ru", "Ru", "Ru", "Ru", "Ru", "Ru", "Ru", "Ru", "Ru", "Ru", "Ru", "Ru", "Ru", "Ru", "Ru", "Ru", "Ru", "Ru", "Ru", "Ru", "Ru", "Ru", "Ru", "Ru", "Ru", "Ru", "Ru", "Ru", "Ru", "Ru", "Ru", "Ru", "Ru", "Ru", "Ru", "Ru", "Ru", "Ru", "Ru", "Ru", "Ru", "Ru", "Ru", "Ru", "Ru", "Ru", "Ru", "Ru", "Ru", "Ru", "Ru", "Ru", "Ru", "Ru", "Os", "Ru", "Ru", "Ru", "Ru", "Ru", "Ru", "Ru", "Ru", "Ru", "Ru", "Ru", "Ru", "Ru", "Ru", "Ru", "Ru", "Ru", "Ru", "Ru", "Ru", "Ru", "Ru", "Ru", "Ru", "Ru", "Ru", "Ru"], "cell": [[8.5232, 0.0, 0.0], [0.0, 7.153318, 0.0], [1.70464, 0.0, 19.963102]], "positions": [[2.790554, 2.471968, 15.39301], [4.818614, 0.776027, 15.727763], [2.796887, 4.81025, 16.428511], [4.91343, 3.315225, 16.629407], [2.727415, 0.266725, 17.121703], [4.895155, 5.928613, 17.462256], [2.752272, 2.792113, 18.07913], [4.88389, 1.288438, 18.338629], [2.773941, 5.387724, 18.957172], [4.893507, 3.840574, 19.2266], [2.754929, 0.769272, 19.829848], [3.189966, 6.392758, 0.163443], [1.053514, 3.325826, 0.770156], [3.175417, 1.776249, 1.035275], [1.062718, 5.875557, 1.655599], [3.193599, 4.374092, 1.918026], [1.051047, 1.238664, 2.529882], [3.215951, 6.89611, 2.871102], [1.034952, 3.854514, 3.366298], [3.146315, 2.357576, 3.570223], [1.12477, 6.395433, 4.272473], [3.158637, 4.699907, 4.602106], [1.879849, 6.050932, 14.585881], [4.109861, 4.35474, 14.252247], [1.869905, 1.237573, 13.550794], [4.016953, 6.89627, 13.350799], [1.940211, 3.848064, 12.857887], [4.034032, 2.356253, 12.515001], [1.916146, 6.373243, 11.901473], [4.046445, 4.870824, 11.641767], [1.893709, 1.816585, 11.021102], [4.036196, 0.268843, 10.753464], [1.912986, 4.35215, 10.14965], [4.033145, 2.823023, 9.850963], [1.909625, 6.905874, 9.247727], [4.052645, 5.358999, 8.979746], [1.899593, 2.303796, 8.35877], [4.030275, 0.802478, 8.098107], [1.911777, 4.81888, 7.488036], [4.005866, 3.327378, 7.143191], [1.929333, 0.278816, 6.649833], [4.072272, 5.938674, 6.449041], [1.836648, 2.821023, 5.748841], [4.072174, 1.125418, 5.414985], [7.052023, 2.471591, 15.392107], [9.081623, 0.776331, 15.727931], [7.058095, 4.809492, 16.42831], [9.174876, 3.315422, 16.629393], [6.988957, 0.265554, 17.11693], [9.156285, 5.928557, 17.462449], [7.013721, 2.791517, 18.078058], [9.144014, 1.288778, 18.339216], [7.0358, 5.389964, 18.956174], [9.154165, 3.840684, 19.226798], [7.017057, 0.767302, 19.834616], [7.454671, 6.393062, 0.163354], [5.315117, 3.324545, 0.769798], [7.432812, 1.776799, 1.035808], [5.326211, 5.87503, 1.655681], [7.45646, 4.373022, 1.918225], [5.312359, 1.23755, 2.531959], [7.480045, 6.899587, 2.872279], [5.295142, 3.847531, 3.367037], [7.409387, 2.354948, 3.575071], [5.385984, 6.392422, 4.274275], [7.42084, 4.699038, 4.602913], [6.141506, 6.051383, 14.585692], [8.371051, 4.355051, 14.252374], [6.130866, 1.237595, 13.55052], [8.278623, 6.89664, 13.350845], [6.201723, 3.848228, 12.857288], [8.295841, 2.356228, 12.51546], [6.177736, 6.373129, 11.901463], [8.308095, 4.870802, 11.642078], [6.155259, 1.816387, 11.021201], [8.298055, 0.26872, 10.753492], [6.174363, 4.351867, 10.149684], [8.294992, 2.822774, 9.851156], [6.170832, 6.906299, 9.248192], [8.313691, 5.358816, 8.979959], [6.161303, 2.304157, 8.359691], [8.291962, 0.801016, 8.099932], [6.173203, 4.819091, 7.485414], [8.268037, 3.327116, 7.144725], [6.192143, 0.276403, 6.651631], [8.337706, 5.935071, 6.448825], [6.099178, 2.821571, 5.752887], [8.329967, 1.12283, 5.41682]]}}, {"cell": "Σ7(21-30) tilt boundary with one Os", "site": "in place of one Ru, 0.0 Å from site 4, 11 neighbours at 2.60–2.74 Å and the next at 3.64", "energy_from_the_grain_eV": 0.041, "k_mesh": [4, 5, 2], "energy_eV": -523874.2668364435, "stress_GPa": [[-2.0703, 0.0015, -0.0769], [0.0015, -1.5117, 0.0254], [-0.0769, 0.0254, -0.0033]], "total_site_moment_bohr_magnetons": 0.0, "start_made_by": "relaxation in the learned potential PET-OMat", "start_angstrom": {"symbols": ["Ru", "Ru", "Ru", "Ru", "Ru", "Ru", "Ru", "Ru", "Ru", "Ru", "Ru", "Ru", "Ru", "Ru", "Ru", "Ru", "Ru", "Ru", "Ru", "Ru", "Ru", "Ru", "Ru", "Ru", "Ru", "Ru", "Ru", "Ru", "Ru", "Ru", "Ru", "Ru", "Ru", "Ru", "Ru", "Ru", "Ru", "Ru", "Ru", "Ru", "Os", "Ru", "Ru", "Ru", "Ru", "Ru", "Ru", "Ru", "Ru", "Ru", "Ru", "Ru", "Ru", "Ru", "Ru", "Ru", "Ru", "Ru", "Ru", "Ru", "Ru", "Ru", "Ru", "Ru", "Ru", "Ru", "Ru", "Ru", "Ru", "Ru", "Ru", "Ru", "Ru", "Ru", "Ru", "Ru", "Ru", "Ru", "Ru", "Ru", "Ru", "Ru", "Ru", "Ru", "Ru", "Ru", "Ru", "Ru"], "cell": [[8.5232, 0.0, 0.0], [0.0, 7.153318, 0.0], [1.70464, 0.0, 19.963102]], "positions": [[2.795269, 2.473128, 15.390219], [4.821528, 0.780103, 15.728512], [2.800521, 4.812005, 16.427354], [4.918053, 3.320129, 16.62892], [2.730362, 0.269501, 17.121259], [4.899376, 5.930889, 17.46331], [2.755399, 2.79528, 18.075899], [4.886051, 1.292836, 18.337762], [2.776127, 5.391337, 18.957893], [4.897268, 3.844303, 19.225494], [2.758767, 0.773205, 19.829992], [3.194756, 6.398957, 0.165237], [1.056386, 3.327235, 0.767673], [3.177593, 1.780229, 1.036105], [1.067629, 5.880308, 1.655544], [3.197965, 4.376465, 1.916237], [1.055592, 1.239567, 2.52921], [3.22351, 6.90133, 2.874415], [1.036692, 3.853581, 3.365504], [3.15309, 2.359705, 3.564537], [1.130189, 6.395937, 4.27044], [3.160147, 4.694191, 4.602425], [1.871653, 6.050078, 14.590824], [4.108232, 4.354473, 14.25183], [1.868275, 1.23496, 13.551605], [4.01193, 6.894849, 13.353479], [1.937726, 3.843216, 12.859567], [4.031008, 2.352228, 12.517084], [1.912786, 6.369025, 11.906501], [4.043828, 4.866607, 11.64334], [1.891976, 1.812855, 11.021726], [4.03242, 0.26498, 10.755297], [1.909035, 4.350306, 10.151681], [4.029576, 2.821016, 9.852804], [1.90643, 6.902104, 9.246914], [4.048731, 5.354454, 8.98195], [1.896038, 2.302199, 8.358214], [4.029226, 0.800689, 8.103347], [1.909366, 4.821654, 7.48798], [4.003247, 3.327731, 7.144232], [1.928215, 0.275105, 6.648197], [4.070498, 5.930465, 6.444093], [1.834102, 2.817133, 5.747038], [4.066627, 1.119757, 5.406879], [7.056762, 2.473313, 15.390247], [9.082832, 0.780083, 15.728505], [7.062337, 4.812152, 16.427843], [9.179796, 3.320065, 16.62895], [6.991951, 0.269559, 17.121781], [9.161111, 5.930925, 17.46352], [7.017042, 2.795171, 18.07571], [9.147776, 1.292858, 18.337887], [7.037698, 5.39117, 18.958006], [9.158751, 3.844337, 19.225554], [7.020408, 0.773177, 19.829623], [7.456071, 6.398872, 0.164939], [5.31777, 3.327591, 0.767599], [7.438784, 1.780316, 1.036251], [5.329508, 5.880378, 1.656744], [7.460097, 4.376407, 1.915758], [5.3171, 1.240534, 2.530074], [7.484562, 6.902613, 2.87524], [5.297659, 3.853139, 3.36427], [7.414808, 2.359849, 3.566344], [5.39292, 6.396036, 4.269782], [7.42018, 4.696485, 4.600794], [6.133535, 6.0495, 14.591209], [8.369639, 4.354229, 14.251911], [6.130225, 1.23473, 13.551766], [8.272928, 6.894519, 13.353199], [6.199232, 3.842983, 12.859985], [8.293015, 2.352174, 12.516862], [6.174154, 6.370188, 11.904417], [8.305383, 4.866288, 11.643585], [6.153431, 1.812863, 11.021771], [8.294299, 0.264862, 10.755356], [6.170641, 4.347687, 10.151477], [8.29246, 2.820459, 9.852789], [6.168271, 6.901222, 9.249148], [8.307709, 5.35386, 8.982195], [6.158346, 2.303232, 8.358767], [8.288225, 0.799169, 8.102117], [6.170122, 4.815367, 7.492975], [8.263589, 3.326138, 7.143333], [6.186921, 0.274714, 6.651054], [8.324108, 5.927958, 6.448122], [6.096668, 2.82248, 5.746566], [8.316891, 1.117605, 5.413085]]}, "relaxed_by_dft_angstrom": {"symbols": ["Ru", "Ru", "Ru", "Ru", "Ru", "Ru", "Ru", "Ru", "Ru", "Ru", "Ru", "Ru", "Ru", "Ru", "Ru", "Ru", "Ru", "Ru", "Ru", "Ru", "Ru", "Ru", "Ru", "Ru", "Ru", "Ru", "Ru", "Ru", "Ru", "Ru", "Ru", "Ru", "Ru", "Ru", "Ru", "Ru", "Ru", "Ru", "Ru", "Ru", "Os", "Ru", "Ru", "Ru", "Ru", "Ru", "Ru", "Ru", "Ru", "Ru", "Ru", "Ru", "Ru", "Ru", "Ru", "Ru", "Ru", "Ru", "Ru", "Ru", "Ru", "Ru", "Ru", "Ru", "Ru", "Ru", "Ru", "Ru", "Ru", "Ru", "Ru", "Ru", "Ru", "Ru", "Ru", "Ru", "Ru", "Ru", "Ru", "Ru", "Ru", "Ru", "Ru", "Ru", "Ru", "Ru", "Ru", "Ru"], "cell": [[8.5232, 0.0, 0.0], [0.0, 7.153318, 0.0], [1.70464, 0.0, 19.963102]], "positions": [[2.792587, 2.472666, 15.392425], [4.821895, 0.778364, 15.729464], [2.801143, 4.812784, 16.428811], [4.91644, 3.318725, 16.62815], [2.731072, 0.26931, 17.122125], [4.898986, 5.93119, 17.463628], [2.755912, 2.795133, 18.077303], [4.88704, 1.29276, 18.337676], [2.778491, 5.391884, 18.958283], [4.897204, 3.843917, 19.225324], [2.75962, 0.773542, 19.830314], [3.196248, 6.397976, 0.165474], [1.058456, 3.326542, 0.768139], [3.17803, 1.779658, 1.03557], [1.068139, 5.878891, 1.656667], [3.200022, 4.376463, 1.914705], [1.056426, 1.238955, 2.528094], [3.224747, 6.899989, 2.870382], [1.040226, 3.854408, 3.364986], [3.15522, 2.357955, 3.563425], [1.134254, 6.397933, 4.274443], [3.168081, 4.690271, 4.596595], [1.875075, 6.049853, 14.588408], [4.108255, 4.354309, 14.251413], [1.866772, 1.23621, 13.552179], [4.013837, 6.895848, 13.353158], [1.937573, 3.845739, 12.858976], [4.030713, 2.353502, 12.515364], [1.912553, 6.369362, 11.907431], [4.043, 4.869657, 11.643778], [1.88967, 1.814055, 11.021898], [4.032056, 0.265937, 10.754332], [1.908653, 4.351453, 10.153948], [4.028011, 2.820377, 9.850755], [1.905022, 6.900687, 9.247246], [4.04832, 5.355113, 8.982003], [1.894343, 2.302317, 8.357017], [4.026827, 0.800066, 8.103229], [1.905837, 4.819127, 7.489866], [4.001743, 3.325744, 7.145131], [1.923666, 0.27461, 6.650187], [4.067687, 5.929618, 6.443922], [1.83162, 2.819186, 5.746451], [4.056578, 1.120055, 5.411181], [7.054042, 2.472494, 15.392565], [9.083201, 0.777916, 15.729892], [7.063075, 4.812751, 16.428878], [9.178144, 3.318448, 16.62812], [6.992518, 0.269521, 17.122089], [9.160598, 5.931347, 17.46432], [7.017469, 2.79494, 18.077172], [9.148828, 1.292991, 18.337893], [7.039969, 5.391383, 18.958403], [9.159234, 3.843954, 19.225698], [7.021493, 0.773594, 19.829613], [7.457647, 6.397973, 0.165257], [5.319987, 3.327198, 0.767007], [7.439242, 1.780544, 1.036299], [5.331053, 5.878384, 1.657544], [7.461951, 4.376424, 1.914385], [5.319434, 1.23977, 2.528074], [7.4854, 6.901359, 2.875285], [5.301366, 3.851668, 3.363555], [7.417952, 2.359852, 3.56672], [5.390609, 6.397366, 4.269574], [7.425424, 4.699019, 4.595755], [6.137163, 6.049354, 14.588386], [8.369288, 4.354032, 14.251338], [6.128512, 1.236148, 13.551606], [8.274632, 6.895805, 13.352827], [6.198854, 3.845364, 12.858715], [8.292556, 2.353544, 12.51572], [6.174197, 6.370823, 11.903834], [8.303906, 4.869503, 11.644294], [6.151704, 1.814115, 11.021058], [8.294512, 0.265429, 10.754505], [6.169801, 4.348849, 10.151675], [8.291645, 2.820062, 9.851504], [6.16618, 6.901248, 9.2491], [8.30826, 5.354476, 8.982854], [6.156257, 2.301658, 8.358787], [8.288208, 0.798695, 8.101695], [6.167592, 4.813627, 7.495941], [8.261713, 3.32427, 7.145492], [6.182312, 0.274278, 6.650337], [8.324954, 5.927649, 6.44965], [6.096378, 2.825389, 5.746442], [8.313601, 1.118006, 5.415919]]}}, {"cell": "clean (11-22) twin boundary", "k_mesh": [5, 5, 2], "energy_eV": -471251.61963105586, "stress_GPa": [[1.8758, 0.0, -0.0], [0.0, 1.0378, 0.0626], [-0.0, 0.0626, -0.0302]], "total_site_moment_bohr_magnetons": 0.0, "start_made_by": "relaxation in the learned potential PET-OMat", "start_angstrom": {"symbols": ["Ru", "Ru", "Ru", "Ru", "Ru", "Ru", "Ru", "Ru", "Ru", "Ru", "Ru", "Ru", "Ru", "Ru", "Ru", "Ru", "Ru", "Ru", "Ru", "Ru", "Ru", "Ru", "Ru", "Ru", "Ru", "Ru", "Ru", "Ru", "Ru", "Ru", "Ru", "Ru", "Ru", "Ru", "Ru", "Ru", "Ru", "Ru", "Ru", "Ru", "Ru", "Ru", "Ru", "Ru", "Ru", "Ru", "Ru", "Ru", "Ru", "Ru", "Ru", "Ru", "Ru", "Ru", "Ru", "Ru", "Ru", "Ru", "Ru", "Ru", "Ru", "Ru", "Ru", "Ru", "Ru", "Ru", "Ru", "Ru", "Ru", "Ru", "Ru", "Ru", "Ru", "Ru", "Ru", "Ru", "Ru", "Ru", "Ru", "Ru"], "cell": [[4.682946, 5.046903, -0.0], [-4.682946, 5.046903, -0.0], [0.0, -1.429956, 23.09771]], "positions": [[1.936356, 5.600171, 18.012226], [-1.932537, 3.076719, 18.012226], [-0.398132, -0.16113, 19.093845], [0.40195, 2.362321, 19.093845], [1.94678, 4.169196, 20.263036], [-1.942961, 1.645745, 20.263036], [-0.384989, 3.447389, 21.38852], [0.388808, 0.923937, 21.38852], [-2.73082, 2.715819, 22.542495], [2.734638, 5.239271, 22.542495], [-0.389347, 8.474634, 0.574299], [0.393165, 5.951182, 0.574299], [1.956483, 2.696162, 1.728274], [-1.952665, 5.219613, 1.728274], [-0.394693, 7.021257, 2.853759], [-4.284434, 4.497806, 2.853759], [-2.739604, 6.30468, 4.02295], [2.743423, 3.781229, 4.02295], [-0.405117, 5.590282, 5.104569], [0.408935, 8.113734, 5.104569], [-0.401537, 6.307587, 16.762403], [0.405355, 3.784136, 16.762403], [1.936608, 5.595296, 15.511534], [2.750156, 3.071845, 15.511534], [-0.398147, 4.881123, 14.43096], [0.401965, 2.357672, 14.43096], [1.9464, 4.161735, 13.259635], [-1.942581, 1.638284, 13.259635], [-0.386938, 3.440941, 12.138965], [0.390757, 5.964393, 12.138965], [1.954535, 2.702609, 10.977829], [2.73223, 5.22606, 10.977829], [-0.395073, 1.981815, 9.85716], [0.398891, 4.505266, 9.85716], [1.943326, 6.30933, 8.685835], [2.743438, 3.785878, 8.685835], [-0.404865, 5.595157, 7.605261], [0.408683, 3.071705, 7.605261], [1.939936, 4.882866, 6.354392], [-1.936118, 7.406317, 6.354392], [-2.74659, 5.600171, 18.012226], [2.750408, 3.076719, 18.012226], [-0.398132, 4.885773, 19.093845], [0.40195, 7.409224, 19.093845], [-2.736166, 4.169196, 20.263036], [-1.942961, 6.692647, 20.263036], [4.297956, 3.447389, 21.38852], [0.388808, 5.97084, 21.38852], [1.952126, 2.715819, 22.542495], [-1.948308, 5.239271, 22.542495], [-0.389347, 3.427731, 0.574299], [0.393165, 0.904279, 0.574299], [1.956483, 7.743064, 1.728274], [2.730281, 5.219613, 1.728274], [-0.394693, 1.974354, 2.853759], [0.398511, 4.497806, 2.853759], [1.943341, 6.30468, 4.02295], [-1.939523, 3.781229, 4.02295], [-0.405117, 0.54338, 5.104569], [0.408935, 3.066831, 5.104569], [-0.401537, 1.260684, 16.762403], [-4.277591, 3.784136, 16.762403], [-2.746338, 5.595296, 15.511534], [-1.93279, 3.071845, 15.511534], [-0.398147, -0.16578, 14.43096], [0.401965, 7.404574, 14.43096], [-2.736546, 4.161735, 13.259635], [-1.942581, 6.685187, 13.259635], [-0.386938, 8.487844, 12.138965], [0.390757, 0.91749, 12.138965], [-2.728411, 2.702609, 10.977829], [-1.950716, 5.22606, 10.977829], [-0.395073, 7.028718, 9.85716], [-4.284054, 4.505266, 9.85716], [-2.73962, 6.30933, 8.685835], [-1.939508, 3.785878, 8.685835], [-0.404865, 0.548254, 7.605261], [0.408683, 8.118608, 7.605261], [-2.743009, 4.882866, 6.354392], [-1.936118, 2.359414, 6.354392]]}, "relaxed_by_dft_angstrom": {"symbols": ["Ru", "Ru", "Ru", "Ru", "Ru", "Ru", "Ru", "Ru", "Ru", "Ru", "Ru", "Ru", "Ru", "Ru", "Ru", "Ru", "Ru", "Ru", "Ru", "Ru", "Ru", "Ru", "Ru", "Ru", "Ru", "Ru", "Ru", "Ru", "Ru", "Ru", "Ru", "Ru", "Ru", "Ru", "Ru", "Ru", "Ru", "Ru", "Ru", "Ru", "Ru", "Ru", "Ru", "Ru", "Ru", "Ru", "Ru", "Ru", "Ru", "Ru", "Ru", "Ru", "Ru", "Ru", "Ru", "Ru", "Ru", "Ru", "Ru", "Ru", "Ru", "Ru", "Ru", "Ru", "Ru", "Ru", "Ru", "Ru", "Ru", "Ru", "Ru", "Ru", "Ru", "Ru", "Ru", "Ru", "Ru", "Ru", "Ru", "Ru"], "cell": [[4.682946, 5.046903, 0.0], [-4.682946, 5.046903, 0.0], [0.0, -1.429956, 23.09771]], "positions": [[1.939258, 5.599033, 18.01309], [-1.93544, 3.075581, 18.01309], [-0.406529, -0.155664, 19.085657], [0.410347, 2.367787, 19.085657], [1.948109, 4.169616, 20.267463], [-1.94429, 1.646165, 20.267463], [-0.388038, 3.449269, 21.385978], [0.391856, 0.925818, 21.385978], [-2.73107, 2.711311, 22.546359], [2.734889, 5.234763, 22.546359], [-0.389597, 8.479142, 0.570435], [0.393416, 5.95569, 0.570435], [1.953435, 2.694281, 1.730817], [-1.949617, 5.217732, 1.730817], [-0.393364, 7.020837, 2.849332], [-4.285763, 4.497385, 2.849332], [-2.748002, 6.299214, 4.031138], [2.75182, 3.775763, 4.031138], [-0.402215, 5.59142, 5.103704], [0.406033, 8.114872, 5.103704], [-0.407131, 6.328487, 16.761617], [0.41095, 3.805036, 16.761617], [1.941139, 5.592477, 15.512982], [2.745625, 3.069026, 15.512982], [-0.407214, 4.881771, 14.439165], [0.411032, 2.35832, 14.439165], [1.949992, 4.158378, 13.253565], [-1.946174, 1.634926, 13.253565], [-0.389799, 3.446224, 12.144681], [0.393618, 5.969675, 12.144681], [1.951674, 2.697327, 10.972114], [2.735091, 5.220778, 10.972114], [-0.391481, 1.985172, 9.86323], [0.395299, 4.508624, 9.86323], [1.934259, 6.308682, 8.67763], [2.752505, 3.78523, 8.67763], [-0.400334, 5.597976, 7.603812], [0.404152, 3.074524, 7.603812], [1.934342, 4.861966, 6.355178], [-1.930523, 7.385417, 6.355178], [-2.743688, 5.599033, 18.01309], [2.747506, 3.075581, 18.01309], [-0.406529, 4.891239, 19.085657], [0.410347, 7.41469, 19.085657], [-2.734837, 4.169616, 20.267463], [-1.94429, 6.693068, 20.267463], [4.294908, 3.449269, 21.385978], [0.391856, 5.972721, 21.385978], [1.951876, 2.711311, 22.546359], [-1.948057, 5.234763, 22.546359], [-0.389597, 3.432239, 0.570435], [0.393416, 0.908787, 0.570435], [1.953435, 7.741184, 1.730817], [2.733329, 5.217732, 1.730817], [-0.393364, 1.973934, 2.849332], [0.397183, 4.497385, 2.849332], [1.934944, 6.299214, 4.031138], [-1.931126, 3.775763, 4.031138], [-0.402215, 0.544517, 5.103704], [0.406033, 3.067969, 5.103704], [-0.407131, 1.281584, 16.761617], [-4.271996, 3.805036, 16.761617], [-2.741807, 5.592477, 15.512982], [-1.937321, 3.069026, 15.512982], [-0.407214, -0.165132, 14.439165], [0.411032, 7.405223, 14.439165], [-2.732954, 4.158378, 13.253565], [-1.946174, 6.681829, 13.253565], [-0.389799, 8.493127, 12.144681], [0.393618, 0.922772, 12.144681], [-2.731272, 2.697327, 10.972114], [-1.947855, 5.220778, 10.972114], [-0.391481, 7.032075, 9.86323], [-4.287647, 4.508624, 9.86323], [-2.748687, 6.308682, 8.67763], [-1.930441, 3.78523, 8.67763], [-0.400334, 0.551073, 7.603812], [0.404152, 8.121427, 7.603812], [-2.748604, 4.861966, 6.355178], [-1.930523, 2.338514, 6.355178]]}}, {"cell": "(11-22) twin boundary with one Os", "site": "in place of one Ru, 0.0 Å from site 2, with like sites only 2.65 Å apart, 12 neighbours at 2.60–2.74 Å and the next at 3.74", "energy_from_the_grain_eV": -0.009, "k_mesh": [5, 5, 2], "energy_eV": -476758.58459422644, "stress_GPa": [[1.7243, -0.0013, 0.0117], [-0.0013, 0.8732, 0.0609], [0.0117, 0.0609, -0.1872]], "total_site_moment_bohr_magnetons": 0.0, "start_made_by": "relaxation in the learned potential PET-OMat", "start_angstrom": {"symbols": ["Ru", "Ru", "Ru", "Ru", "Ru", "Ru", "Ru", "Ru", "Ru", "Ru", "Ru", "Ru", "Ru", "Ru", "Ru", "Ru", "Ru", "Ru", "Ru", "Ru", "Ru", "Ru", "Ru", "Ru", "Ru", "Ru", "Ru", "Ru", "Ru", "Ru", "Ru", "Ru", "Ru", "Ru", "Ru", "Ru", "Ru", "Ru", "Ru", "Ru", "Ru", "Ru", "Ru", "Ru", "Ru", "Ru", "Ru", "Ru", "Ru", "Ru", "Ru", "Ru", "Ru", "Ru", "Ru", "Ru", "Ru", "Ru", "Ru", "Ru", "Ru", "Ru", "Ru", "Ru", "Os", "Ru", "Ru", "Ru", "Ru", "Ru", "Ru", "Ru", "Ru", "Ru", "Ru", "Ru", "Ru", "Ru", "Ru", "Ru"], "cell": [[4.682946, 5.046903, 0.0], [-4.682946, 5.046903, 0.0], [0.0, -1.429956, 23.09771]], "positions": [[1.941562, 5.600891, 18.021207], [-1.930784, 3.077299, 18.018664], [-0.402023, -0.152685, 19.092515], [0.415041, 2.370416, 19.092229], [1.952027, 4.172006, 20.27396], [-1.940305, 1.648632, 20.273952], [-0.384451, 3.451829, 21.392211], [0.395379, 0.928419, 21.39211], [-2.72735, 2.713906, 22.552203], [2.738426, 5.237308, 22.5522], [-0.386051, 8.481537, 0.576192], [0.397182, 5.958108, 0.576015], [1.956883, 2.69685, 1.736262], [-1.946298, 5.22025, 1.736054], [-0.389984, 7.023255, 2.854408], [-4.282331, 4.499665, 2.853935], [-2.744572, 6.301672, 4.035714], [2.755129, 3.778408, 4.035961], [-0.397877, 5.5938, 5.107788], [0.408894, 8.117153, 5.108372], [-0.402611, 6.329494, 16.769877], [0.41533, 3.806061, 16.766787], [1.944814, 5.593779, 15.520255], [2.746735, 3.067687, 15.522296], [-0.404576, 4.882936, 14.442923], [0.415197, 2.360449, 14.444705], [1.955199, 4.157749, 13.2557], [-1.944313, 1.635392, 13.258234], [-0.3861, 3.447596, 12.146473], [0.397252, 5.970678, 12.148784], [1.956599, 2.70077, 10.976056], [2.737907, 5.224707, 10.973442], [-0.387785, 1.987675, 9.865408], [0.399213, 4.509148, 9.866703], [1.937544, 6.31035, 8.680539], [2.756315, 3.786672, 8.681138], [-0.396424, 5.600073, 7.608346], [0.407659, 3.076503, 7.607269], [1.938139, 4.863919, 6.358961], [-1.927252, 7.386455, 6.358945], [-2.739784, 5.601244, 18.019583], [2.752109, 3.077663, 18.021843], [-0.40314, 4.893838, 19.092366], [0.41404, 7.415898, 19.092655], [-2.731291, 4.171699, 20.273671], [-1.940708, 6.695375, 20.273833], [4.29812, 3.451871, 21.392312], [0.395309, 5.975686, 21.391927], [1.955509, 2.713741, 22.552509], [-1.944399, 5.2371, 22.552141], [-0.385999, 3.434798, 0.576186], [0.39704, 0.911232, 0.575827], [1.956942, 7.743754, 1.736386], [2.736729, 5.220234, 1.736132], [-0.389972, 1.976276, 2.85451], [0.400606, 4.499683, 2.853985], [1.938372, 6.301744, 4.035815], [-1.92778, 3.77843, 4.036045], [-0.397803, 0.546815, 5.107946], [0.409067, 3.070206, 5.10828], [-0.405101, 1.283842, 16.767533], [-4.268304, 3.805945, 16.766808], [-2.736075, 5.589349, 15.516967], [-1.932333, 3.069889, 15.519143], [-0.402252, -0.165962, 14.44355], [0.416064, 7.403778, 14.442453], [-2.727064, 4.160152, 13.257007], [-1.941222, 6.681656, 13.258014], [-0.388422, 8.494505, 12.147388], [0.398304, 0.923058, 12.147381], [-2.72766, 2.700364, 10.975013], [-1.944372, 5.222576, 10.976145], [-0.387541, 7.032904, 9.864982], [-4.284639, 4.509731, 9.867455], [-2.745413, 6.310613, 8.680902], [-1.927151, 3.787431, 8.680982], [-0.396325, 0.553129, 7.608039], [0.40789, 8.123479, 7.606977], [-2.744745, 4.863942, 6.359053], [-1.927053, 2.339663, 6.359025]]}, "relaxed_by_dft_angstrom": {"symbols": ["Ru", "Ru", "Ru", "Ru", "Ru", "Ru", "Ru", "Ru", "Ru", "Ru", "Ru", "Ru", "Ru", "Ru", "Ru", "Ru", "Ru", "Ru", "Ru", "Ru", "Ru", "Ru", "Ru", "Ru", "Ru", "Ru", "Ru", "Ru", "Ru", "Ru", "Ru", "Ru", "Ru", "Ru", "Ru", "Ru", "Ru", "Ru", "Ru", "Ru", "Ru", "Ru", "Ru", "Ru", "Ru", "Ru", "Ru", "Ru", "Ru", "Ru", "Ru", "Ru", "Ru", "Ru", "Ru", "Ru", "Ru", "Ru", "Ru", "Ru", "Ru", "Ru", "Ru", "Ru", "Os", "Ru", "Ru", "Ru", "Ru", "Ru", "Ru", "Ru", "Ru", "Ru", "Ru", "Ru", "Ru", "Ru", "Ru", "Ru"], "cell": [[4.682946, 5.046903, 0.0], [-4.682946, 5.046903, 0.0], [0.0, -1.429956, 23.09771]], "positions": [[1.941267, 5.602243, 18.021055], [-1.932367, 3.078229, 18.019175], [-0.402578, -0.152092, 19.092262], [0.414939, 2.371351, 19.092896], [1.952208, 4.171566, 20.273823], [-1.941454, 1.648121, 20.274255], [-0.384611, 3.451869, 21.391967], [0.395462, 0.928021, 21.391825], [-2.727462, 2.713829, 22.551985], [2.737957, 5.23734, 22.55216], [-0.386275, 8.481252, 0.576018], [0.396767, 5.957638, 0.576072], [1.956705, 2.696694, 1.736206], [-1.945931, 5.2201, 1.73616], [-0.389029, 7.023498, 2.854068], [-4.282956, 4.500028, 2.854154], [-2.744632, 6.300854, 4.035418], [2.755628, 3.7775, 4.03546], [-0.398605, 5.593402, 5.108462], [0.409425, 8.11667, 5.108393], [-0.402202, 6.331583, 16.770957], [0.413549, 3.807903, 16.766788], [1.947504, 5.593998, 15.520869], [2.748177, 3.07215, 15.520765], [-0.405449, 4.883032, 14.443769], [0.415906, 2.360566, 14.445119], [1.957357, 4.157867, 13.255216], [-1.944149, 1.634684, 13.259584], [-0.385451, 3.445223, 12.146138], [0.397985, 5.96992, 12.147691], [1.95713, 2.700809, 10.977249], [2.737451, 5.225028, 10.973064], [-0.387551, 1.987094, 9.865693], [0.399195, 4.508362, 9.866494], [1.937313, 6.309189, 8.681207], [2.757291, 3.785495, 8.681897], [-0.396567, 5.597393, 7.608003], [0.40775, 3.074883, 7.607143], [1.939256, 4.863585, 6.359474], [-1.92814, 7.387281, 6.359405], [-2.740581, 5.601029, 18.017988], [2.750712, 3.078123, 18.021227], [-0.403997, 4.893624, 19.091883], [0.41358, 7.416543, 19.094146], [-2.731423, 4.171843, 20.273974], [-1.942737, 6.694901, 20.273395], [4.297771, 3.451547, 21.391613], [0.395229, 5.975902, 21.391233], [1.955191, 2.713823, 22.552377], [-1.944765, 5.237146, 22.552149], [-0.386229, 3.434266, 0.575719], [0.3967, 0.910894, 0.575923], [1.956803, 7.743499, 1.736245], [2.73692, 5.220031, 1.736426], [-0.389087, 1.976546, 2.854208], [0.399839, 4.500128, 2.854308], [1.938214, 6.301025, 4.035707], [-1.927387, 3.777437, 4.035617], [-0.398605, 0.54635, 5.108351], [0.409846, 3.069877, 5.108165], [-0.405622, 1.284708, 16.76691], [-4.27132, 3.808309, 16.764565], [-2.734568, 5.591869, 15.516503], [-1.932781, 3.072045, 15.52094], [-0.401928, -0.164436, 14.444217], [0.417316, 7.406873, 14.440196], [-2.726283, 4.161882, 13.258691], [-1.940254, 6.682174, 13.256404], [-0.388126, 8.49392, 12.148042], [0.398211, 0.920246, 12.147756], [-2.726586, 2.699851, 10.975835], [-1.944455, 5.223247, 10.976766], [-0.386786, 7.031639, 9.863808], [-4.284752, 4.509965, 9.867151], [-2.745217, 6.308981, 8.681903], [-1.926846, 3.787041, 8.682018], [-0.396218, 0.551566, 7.606773], [0.407943, 8.121668, 7.60688], [-2.743825, 4.863664, 6.359479], [-1.927815, 2.340239, 6.359725]]}}, {"cell": "(11-22) twin boundary with one Os", "site": "in place of one Ru, 0.0 Å from site 3, with like sites only 2.65 Å apart, 12 neighbours at 2.65–2.76 Å and the next at 3.81", "energy_from_the_grain_eV": 0.017, "k_mesh": [5, 5, 2], "energy_eV": -476758.5589346963, "stress_GPa": [[1.7878, 0.0171, 0.0003], [0.0171, 0.8961, 0.069], [0.0003, 0.069, -0.154]], "total_site_moment_bohr_magnetons": 0.0, "start_made_by": "relaxation in the learned potential PET-OMat", "start_angstrom": {"symbols": ["Ru", "Ru", "Ru", "Ru", "Ru", "Ru", "Ru", "Ru", "Ru", "Ru", "Ru", "Ru", "Ru", "Ru", "Ru", "Ru", "Ru", "Ru", "Ru", "Ru", "Ru", "Ru", "Ru", "Ru", "Ru", "Ru", "Ru", "Ru", "Ru", "Ru", "Ru", "Ru", "Ru", "Ru", "Ru", "Ru", "Ru", "Ru", "Ru", "Ru", "Ru", "Ru", "Ru", "Ru", "Ru", "Ru", "Ru", "Ru", "Ru", "Ru", "Ru", "Ru", "Ru", "Ru", "Ru", "Ru", "Ru", "Ru", "Ru", "Ru", "Ru", "Os", "Ru", "Ru", "Ru", "Ru", "Ru", "Ru", "Ru", "Ru", "Ru", "Ru", "Ru", "Ru", "Ru", "Ru", "Ru", "Ru", "Ru", "Ru"], "cell": [[4.682946, 5.046903, 0.0], [-4.682946, 5.046903, 0.0], [0.0, -1.429956, 23.09771]], "positions": [[1.9418, 5.598592, 18.018603], [-1.93361, 3.076894, 18.019035], [-0.404075, -0.154211, 19.090863], [0.414033, 2.369614, 19.094293], [1.952647, 4.171671, 20.273411], [-1.941487, 1.649478, 20.272548], [-0.385037, 3.451005, 21.39286], [0.395043, 0.928176, 21.392819], [-2.727276, 2.713139, 22.552455], [2.739027, 5.23704, 22.552737], [-0.386006, 8.481388, 0.576891], [0.397208, 5.958197, 0.575788], [1.956959, 2.696627, 1.736809], [-1.946104, 5.219986, 1.736496], [-0.389696, 7.02289, 2.854917], [-4.282076, 4.499327, 2.854435], [-2.744293, 6.301355, 4.036249], [2.755409, 3.778121, 4.036469], [-0.397579, 5.593437, 5.108271], [0.409233, 8.116836, 5.108997], [-0.407416, 6.327919, 16.766516], [0.414554, 3.804667, 16.766238], [1.944096, 5.591966, 15.517455], [2.747532, 3.071697, 15.515448], [-0.403969, 4.883433, 14.44254], [0.414504, 2.359299, 14.440228], [1.954491, 4.160083, 13.257141], [-1.943331, 1.63738, 13.25816], [-0.386546, 3.447794, 12.147561], [0.397248, 5.970339, 12.147353], [1.955955, 2.699907, 10.97543], [2.739605, 5.222463, 10.97578], [-0.387134, 1.987163, 9.866511], [0.399001, 4.510156, 9.867917], [1.938186, 6.310358, 8.681479], [2.756581, 3.786732, 8.681421], [-0.395981, 5.599974, 7.608498], [0.408236, 3.076354, 7.607774], [1.938493, 4.863678, 6.359507], [-1.926759, 7.386136, 6.359602], [-2.739664, 5.600653, 18.022357], [2.750219, 3.0786, 18.020403], [-0.40326, 4.893501, 19.092217], [0.415518, 7.416784, 19.09016], [-2.730085, 4.173407, 20.275803], [-1.94042, 6.696313, 20.27416], [4.298985, 3.45112, 21.391965], [0.395345, 5.974031, 21.393533], [1.956033, 2.713907, 22.552535], [-1.944325, 5.236811, 22.5531], [-0.385696, 3.434486, 0.576746], [0.397076, 0.910849, 0.576221], [1.957234, 7.743562, 1.736939], [2.736866, 5.219949, 1.736525], [-0.389754, 1.975998, 2.855087], [0.400877, 4.499393, 2.854566], [1.938639, 6.301442, 4.036296], [-1.927489, 3.778121, 4.036561], [-0.397486, 0.546495, 5.108519], [0.409368, 3.069892, 5.108908], [-0.404157, 1.282969, 16.766535], [-4.264296, 3.805941, 16.766032], [-2.737097, 5.593869, 15.51412], [-1.936194, 3.069957, 15.516842], [-0.404753, -0.164376, 14.443819], [0.415534, 7.406477, 14.444639], [-2.728444, 4.161662, 13.255047], [-1.942208, 6.684157, 13.256464], [-0.385242, 8.49489, 12.148423], [0.396928, 0.924499, 12.148024], [-2.727455, 2.699114, 10.975458], [-1.943784, 5.222308, 10.975425], [-0.387399, 7.034111, 9.866297], [-4.283939, 4.509735, 9.867483], [-2.74489, 6.310275, 8.681606], [-1.926209, 3.786758, 8.681566], [-0.39615, 0.553051, 7.608543], [0.408336, 8.123319, 7.607957], [-2.744383, 4.863662, 6.359527], [-1.926746, 2.339394, 6.359643]]}, "relaxed_by_dft_angstrom": {"symbols": ["Ru", "Ru", "Ru", "Ru", "Ru", "Ru", "Ru", "Ru", "Ru", "Ru", "Ru", "Ru", "Ru", "Ru", "Ru", "Ru", "Ru", "Ru", "Ru", "Ru", "Ru", "Ru", "Ru", "Ru", "Ru", "Ru", "Ru", "Ru", "Ru", "Ru", "Ru", "Ru", "Ru", "Ru", "Ru", "Ru", "Ru", "Ru", "Ru", "Ru", "Ru", "Ru", "Ru", "Ru", "Ru", "Ru", "Ru", "Ru", "Ru", "Ru", "Ru", "Ru", "Ru", "Ru", "Ru", "Ru", "Ru", "Ru", "Ru", "Ru", "Ru", "Os", "Ru", "Ru", "Ru", "Ru", "Ru", "Ru", "Ru", "Ru", "Ru", "Ru", "Ru", "Ru", "Ru", "Ru", "Ru", "Ru", "Ru", "Ru"], "cell": [[4.682946, 5.046903, 0.0], [-4.682946, 5.046903, 0.0], [0.0, -1.429956, 23.09771]], "positions": [[1.941133, 5.599873, 18.018504], [-1.937014, 3.07734, 18.018904], [-0.40322, -0.155954, 19.090055], [0.414177, 2.370096, 19.094958], [1.953235, 4.172121, 20.273214], [-1.941915, 1.649067, 20.27217], [-0.384892, 3.450336, 21.392657], [0.395623, 0.927788, 21.391887], [-2.727568, 2.712898, 22.551868], [2.738985, 5.23676, 22.552288], [-0.385868, 8.480091, 0.576385], [0.397355, 5.957247, 0.575037], [1.957301, 2.695685, 1.736704], [-1.945386, 5.219463, 1.736389], [-0.388454, 7.023065, 2.85476], [-4.282636, 4.49945, 2.854402], [-2.744147, 6.300488, 4.035855], [2.755909, 3.777104, 4.035882], [-0.398548, 5.592709, 5.109077], [0.410166, 8.11634, 5.109082], [-0.403217, 6.329518, 16.766262], [0.414225, 3.805847, 16.766216], [1.943257, 5.593952, 15.517375], [2.748632, 3.074984, 15.516761], [-0.404838, 4.883724, 14.443298], [0.415119, 2.360921, 14.439298], [1.954907, 4.161332, 13.257514], [-1.943532, 1.638524, 13.258421], [-0.386273, 3.446732, 12.147271], [0.396973, 5.969431, 12.145972], [1.956354, 2.700652, 10.976537], [2.739262, 5.222977, 10.976233], [-0.386599, 1.987117, 9.867547], [0.39862, 4.510531, 9.868755], [1.937795, 6.310017, 8.682412], [2.756862, 3.786369, 8.682123], [-0.395959, 5.598665, 7.608048], [0.407914, 3.075224, 7.607757], [1.939218, 4.86341, 6.360202], [-1.927548, 7.386965, 6.360115], [-2.738375, 5.600541, 18.020587], [2.750781, 3.08089, 18.019127], [-0.404102, 4.89277, 19.091126], [0.416069, 7.41713, 19.089812], [-2.728777, 4.172839, 20.276594], [-1.942385, 6.695838, 20.273293], [4.299288, 3.450841, 21.392075], [0.395629, 5.973117, 21.39393], [1.956466, 2.714314, 22.551803], [-1.944296, 5.23652, 22.552866], [-0.385112, 3.433914, 0.576171], [0.397164, 0.910655, 0.577252], [1.957171, 7.743232, 1.736644], [2.737258, 5.21937, 1.736708], [-0.388932, 1.975747, 2.85473], [0.400275, 4.499109, 2.855083], [1.938541, 6.300273, 4.03589], [-1.927007, 3.776848, 4.036075], [-0.39817, 0.545696, 5.109101], [0.410007, 3.069123, 5.109025], [-0.405462, 1.28315, 16.766164], [-4.268441, 3.810082, 16.766263], [-2.736213, 5.59493, 15.515101], [-1.939028, 3.071504, 15.517002], [-0.404262, -0.164995, 14.444391], [0.417069, 7.407778, 14.444807], [-2.727265, 4.161991, 13.254118], [-1.943747, 6.685007, 13.257287], [-0.384922, 8.494207, 12.14791], [0.396942, 0.92429, 12.148055], [-2.727756, 2.699134, 10.976617], [-1.944294, 5.222598, 10.975579], [-0.387289, 7.033109, 9.867278], [-4.284274, 4.510715, 9.866472], [-2.745275, 6.309514, 8.682224], [-1.926048, 3.786307, 8.682574], [-0.396405, 0.55178, 7.607878], [0.407955, 8.121904, 7.607961], [-2.743562, 4.863526, 6.359925], [-1.927727, 2.339987, 6.359865]]}}, {"cell": "(11-22) twin boundary with one Os", "site": "in place of one Ru, 0.0 Å from site 1, with like sites only 2.50 Å apart, 11 neighbours at 2.50–2.76 Å and the next at 3.64", "energy_from_the_grain_eV": 0.025, "k_mesh": [5, 5, 2], "energy_eV": -476758.55029805365, "stress_GPa": [[1.7422, 0.0054, 0.006], [0.0054, 0.8644, 0.0506], [0.006, 0.0506, -0.2334]], "total_site_moment_bohr_magnetons": 0.0, "start_made_by": "relaxation in the learned potential PET-OMat", "start_angstrom": {"symbols": ["Ru", "Ru", "Ru", "Ru", "Ru", "Ru", "Ru", "Ru", "Ru", "Ru", "Ru", "Ru", "Ru", "Ru", "Ru", "Ru", "Ru", "Ru", "Ru", "Ru", "Ru", "Ru", "Ru", "Ru", "Ru", "Ru", "Ru", "Ru", "Ru", "Ru", "Ru", "Ru", "Ru", "Ru", "Ru", "Ru", "Ru", "Ru", "Ru", "Ru", "Ru", "Ru", "Ru", "Ru", "Ru", "Ru", "Ru", "Ru", "Ru", "Ru", "Ru", "Ru", "Ru", "Ru", "Ru", "Ru", "Ru", "Ru", "Ru", "Ru", "Ru", "Ru", "Ru", "Ru", "Ru", "Ru", "Ru", "Ru", "Ru", "Ru", "Ru", "Ru", "Ru", "Ru", "Ru", "Ru", "Os", "Ru", "Ru", "Ru"], "cell": [[4.682946, 5.046903, 0.0], [-4.682946, 5.046903, 0.0], [0.0, -1.429956, 23.09771]], "positions": [[1.942241, 5.600719, 18.018704], [-1.931153, 3.077528, 18.018261], [-0.403048, -0.153283, 19.091313], [0.413936, 2.369427, 19.090183], [1.951605, 4.171412, 20.272128], [-1.940817, 1.648201, 20.272001], [-0.384769, 3.451402, 21.390305], [0.395078, 0.928052, 21.390244], [-2.727622, 2.713207, 22.550173], [2.73825, 5.236684, 22.550249], [-0.386384, 8.48099, 0.574084], [0.397063, 5.957622, 0.573908], [1.956042, 2.696199, 1.734265], [-1.94677, 5.219759, 1.734135], [-0.390818, 7.022714, 2.852016], [-4.281327, 4.498055, 2.850043], [-2.74491, 6.300569, 4.033828], [2.75288, 3.775619, 4.032504], [-0.397246, 5.593558, 5.107629], [0.408455, 8.11539, 5.105305], [-0.403572, 6.329766, 16.767555], [0.414685, 3.805961, 16.766987], [1.945002, 5.594006, 15.51873], [2.749539, 3.070579, 15.519227], [-0.403394, 4.883266, 14.444067], [0.414477, 2.359174, 14.446419], [1.953419, 4.159727, 13.260526], [-1.941982, 1.636373, 13.259804], [-0.385916, 3.449708, 12.152847], [0.398073, 5.972206, 12.151768], [1.9563, 2.698962, 10.978347], [2.737717, 5.2203, 10.983647], [-0.3891, 1.987104, 9.868184], [0.399544, 4.510575, 9.870556], [1.941362, 6.310569, 8.686079], [2.756486, 3.789311, 8.682463], [-0.397101, 5.601128, 7.608762], [0.410427, 3.078939, 7.610532], [1.940568, 4.861229, 6.358227], [-1.926443, 7.385724, 6.355364], [-2.740539, 5.600764, 18.018779], [2.751742, 3.077701, 18.01819], [-0.402958, 4.893608, 19.091327], [0.413904, 7.416422, 19.090071], [-2.731387, 4.171395, 20.272228], [-1.940803, 6.695044, 20.272084], [4.297998, 3.451211, 21.390207], [0.395183, 5.974831, 21.390317], [1.955233, 2.713182, 22.550261], [-1.944733, 5.236596, 22.550317], [-0.386052, 3.434331, 0.574284], [0.396752, 0.910383, 0.573344], [1.956924, 7.742471, 1.734295], [2.736461, 5.219731, 1.733906], [-0.390306, 1.978088, 2.849978], [0.400251, 4.499276, 2.853118], [1.9372, 6.302089, 4.034632], [-1.927656, 3.778161, 4.035473], [-0.402441, 0.546094, 5.101015], [0.409589, 3.070454, 5.105463], [-0.403684, 1.282937, 16.767255], [-4.268299, 3.805905, 16.767147], [-2.738014, 5.593936, 15.518948], [-1.933564, 3.070651, 15.519205], [-0.403231, -0.163494, 14.444762], [0.414318, 7.406133, 14.446236], [-2.729588, 4.159707, 13.260024], [-1.942826, 6.682515, 13.259981], [-0.38642, 8.494448, 12.152785], [0.396849, 0.925083, 12.151339], [-2.72637, 2.698455, 10.97788], [-1.943078, 5.222754, 10.978411], [-0.386477, 7.035493, 9.869944], [-4.281962, 4.510857, 9.873162], [-2.742074, 6.30722, 8.681608], [-1.923372, 3.788492, 8.685088], [-0.394181, 0.552665, 7.607595], [0.410602, 8.123317, 7.606694], [-2.748739, 4.865342, 6.363965], [-1.928139, 2.341466, 6.360864]]}, "relaxed_by_dft_angstrom": {"symbols": ["Ru", "Ru", "Ru", "Ru", "Ru", "Ru", "Ru", "Ru", "Ru", "Ru", "Ru", "Ru", "Ru", "Ru", "Ru", "Ru", "Ru", "Ru", "Ru", "Ru", "Ru", "Ru", "Ru", "Ru", "Ru", "Ru", "Ru", "Ru", "Ru", "Ru", "Ru", "Ru", "Ru", "Ru", "Ru", "Ru", "Ru", "Ru", "Ru", "Ru", "Ru", "Ru", "Ru", "Ru", "Ru", "Ru", "Ru", "Ru", "Ru", "Ru", "Ru", "Ru", "Ru", "Ru", "Ru", "Ru", "Ru", "Ru", "Ru", "Ru", "Ru", "Ru", "Ru", "Ru", "Ru", "Ru", "Ru", "Ru", "Ru", "Ru", "Ru", "Ru", "Ru", "Ru", "Ru", "Ru", "Os", "Ru", "Ru", "Ru"], "cell": [[4.682946, 5.046903, 0.0], [-4.682946, 5.046903, 0.0], [0.0, -1.429956, 23.09771]], "positions": [[1.942515, 5.601038, 18.017917], [-1.931871, 3.07746, 18.017724], [-0.402902, -0.153347, 19.090779], [0.414225, 2.37005, 19.090592], [1.952599, 4.170803, 20.272039], [-1.941364, 1.647441, 20.272088], [-0.3846, 3.45081, 21.389487], [0.39558, 0.927403, 21.389866], [-2.727031, 2.712918, 22.549997], [2.738546, 5.236286, 22.550079], [-0.386279, 8.480232, 0.573319], [0.397369, 5.957074, 0.573812], [1.95676, 2.695574, 1.734384], [-1.946232, 5.218762, 1.734392], [-0.388861, 7.02261, 2.851376], [-4.281688, 4.498159, 2.850407], [-2.744669, 6.298851, 4.033729], [2.753974, 3.774799, 4.032374], [-0.398287, 5.592078, 5.107218], [0.409889, 8.114534, 5.10488], [-0.402073, 6.330778, 16.767494], [0.413275, 3.807048, 16.766665], [1.945132, 5.595506, 15.519386], [2.749267, 3.07191, 15.519233], [-0.40425, 4.884524, 14.443221], [0.415602, 2.361513, 14.445623], [1.954012, 4.160338, 13.260184], [-1.942443, 1.637664, 13.259464], [-0.385463, 3.449623, 12.154548], [0.397837, 5.972169, 12.151592], [1.956323, 2.699362, 10.979225], [2.737535, 5.220398, 10.982465], [-0.389166, 1.987129, 9.86982], [0.399459, 4.511907, 9.870882], [1.939978, 6.311082, 8.686125], [2.753893, 3.788645, 8.683108], [-0.397988, 5.600005, 7.60766], [0.410667, 3.076419, 7.610073], [1.940512, 4.861988, 6.358106], [-1.925439, 7.38705, 6.357131], [-2.739941, 5.601419, 18.017842], [2.751314, 3.07775, 18.018064], [-0.403084, 4.893322, 19.090579], [0.413969, 7.416884, 19.090924], [-2.730417, 4.170582, 20.271953], [-1.941424, 6.694338, 20.271964], [4.298349, 3.450982, 21.38993], [0.395811, 5.974135, 21.389482], [1.955843, 2.712737, 22.55006], [-1.944459, 5.236069, 22.550238], [-0.385273, 3.433297, 0.574736], [0.397441, 0.909465, 0.57324], [1.956533, 7.741546, 1.733471], [2.737297, 5.219651, 1.734924], [-0.388649, 1.97703, 2.849276], [0.39979, 4.499123, 2.853449], [1.938568, 6.300315, 4.035468], [-1.927372, 3.776122, 4.033638], [-0.403079, 0.545957, 5.106805], [0.410106, 3.068874, 5.105717], [-0.402697, 1.283523, 16.766635], [-4.269131, 3.807289, 16.767021], [-2.737853, 5.595409, 15.519488], [-1.933786, 3.071793, 15.519092], [-0.403586, -0.163083, 14.446306], [0.414994, 7.407788, 14.445387], [-2.728969, 4.160331, 13.259592], [-1.943634, 6.682625, 13.259911], [-0.386605, 8.493886, 12.152504], [0.396362, 0.924659, 12.150905], [-2.726593, 2.698719, 10.977759], [-1.943961, 5.223289, 10.978062], [-0.385818, 7.035889, 9.871786], [-4.282952, 4.513147, 9.872618], [-2.743954, 6.305429, 8.680813], [-1.923346, 3.786688, 8.684686], [-0.397589, 0.552273, 7.610453], [0.409308, 8.123234, 7.605536], [-2.747992, 4.868346, 6.363516], [-1.930979, 2.344718, 6.361257]]}}, {"cell": "clean Σ7(0001) twist boundary", "k_mesh": [5, 5, 1], "energy_eV": -494812.4085025816, "stress_GPa": [[0.6578, 0.0154, 0.0758], [0.0154, 0.58, 0.4806], [0.0758, 0.4806, -0.583]], "total_site_moment_bohr_magnetons": 0.0, "start_made_by": "relaxation in the learned potential PET-OMat", "start_angstrom": {"symbols": ["Ru", "Ru", "Ru", "Ru", "Ru", "Ru", "Ru", "Ru", "Ru", "Ru", "Ru", "Ru", "Ru", "Ru", "Ru", "Ru", "Ru", "Ru", "Ru", "Ru", "Ru", "Ru", "Ru", "Ru", "Ru", "Ru", "Ru", "Ru", "Ru", "Ru", "Ru", "Ru", "Ru", "Ru", "Ru", "Ru", "Ru", "Ru", "Ru", "Ru", "Ru", "Ru", "Ru", "Ru", "Ru", "Ru", "Ru", "Ru", "Ru", "Ru", "Ru", "Ru", "Ru", "Ru", "Ru", "Ru", "Ru", "Ru", "Ru", "Ru", "Ru", "Ru", "Ru", "Ru", "Ru", "Ru", "Ru", "Ru", "Ru", "Ru", "Ru", "Ru", "Ru", "Ru", "Ru", "Ru", "Ru", "Ru", "Ru", "Ru", "Ru", "Ru", "Ru", "Ru"], "cell": [[6.75925, 2.341473, 0.0], [1.35185, 7.024419, 0.0], [0.225308, 2.809767, 25.827049]], "positions": [[0.902868, 3.211576, 22.634739], [6.273424, 4.771866, 20.570507], [2.272997, 5.568204, 22.641307], [0.995891, 4.755861, 20.528429], [3.634771, 7.895809, 22.659712], [2.262351, 7.191777, 20.583], [4.953037, 10.230827, 22.644286], [3.587868, 9.466134, 20.482817], [4.951775, 5.563034, 22.679891], [3.578474, 4.743721, 20.551294], [6.321469, 7.865378, 22.657082], [4.992962, 7.099325, 20.512741], [7.659033, 10.244788, 22.645814], [6.302421, 9.418321, 20.603267], [0.686711, 0.401295, 1.081702], [7.665914, 11.79725, 24.779835], [2.037118, 2.747386, 1.080806], [0.915997, 4.772589, 24.774962], [3.38613, 5.085299, 1.077103], [2.259016, 7.119687, 24.779676], [4.741876, 7.427949, 1.081066], [3.609691, 9.457248, 24.762253], [4.742724, 2.742212, 1.099537], [3.611227, 4.769961, 24.778631], [6.094287, 5.078427, 1.082655], [4.96678, 7.113478, 24.78574], [7.437415, 7.425723, 1.085965], [6.316775, 9.451075, 24.780367], [2.073836, 7.429092, 5.292091], [7.447708, 8.988986, 3.225661], [2.058842, 2.777042, 5.256673], [0.695641, 1.953935, 3.215358], [3.355308, 5.101786, 5.345286], [2.030174, 4.332796, 3.208727], [4.771797, 7.448068, 5.310386], [3.399852, 6.637977, 3.18046], [4.764372, 2.740607, 5.386003], [3.401707, 1.964692, 3.215275], [6.095573, 5.000514, 5.281654], [4.718445, 4.304192, 3.206577], [7.356886, 7.44464, 5.325313], [6.078654, 6.628881, 3.219114], [1.527866, 5.028132, 16.110754], [6.664718, 7.181141, 18.223745], [4.035603, 4.066397, 16.116173], [2.498455, 3.848061, 18.25843], [7.931295, 10.066205, 16.132493], [6.378504, 9.893301, 18.171444], [3.668701, 6.715937, 16.137154], [2.118374, 6.446765, 18.192878], [6.184978, 5.710265, 16.138042], [4.672639, 5.524188, 18.300774], [3.288831, 9.412189, 16.096887], [0.430285, 2.116533, 18.216664], [5.777623, 8.407314, 16.131516], [4.251338, 8.155354, 18.227038], [1.547048, 5.052375, 11.862162], [6.749485, 7.171768, 13.999498], [4.0543, 4.053639, 11.860983], [2.508498, 3.827598, 13.985798], [7.913766, 10.072383, 11.869683], [6.371462, 9.851587, 13.999765], [3.662779, 6.722991, 11.852136], [2.12053, 6.497933, 13.99763], [6.176185, 5.726581, 11.863688], [4.634583, 5.501326, 14.008517], [1.924368, 2.37216, 11.861516], [0.383234, 2.151433, 13.992624], [5.788143, 8.395804, 11.874574], [4.242523, 8.169536, 14.001038], [1.635983, 5.043784, 7.643166], [6.769664, 7.19568, 9.746989], [4.04586, 4.058929, 7.639888], [2.518893, 3.815795, 9.731402], [7.87046, 10.105978, 7.635613], [5.010824, 2.811502, 9.765272], [3.630803, 6.701983, 7.554616], [2.112703, 6.516207, 9.725546], [6.170389, 5.782035, 7.66414], [4.627182, 5.50647, 9.725727], [1.912656, 2.330351, 7.690208], [0.361871, 2.15711, 9.729363], [5.796156, 8.373907, 7.608014], [4.259148, 8.157594, 9.742872]]}, "relaxed_by_dft_angstrom": {"symbols": ["Ru", "Ru", "Ru", "Ru", "Ru", "Ru", "Ru", "Ru", "Ru", "Ru", "Ru", "Ru", "Ru", "Ru", "Ru", "Ru", "Ru", "Ru", "Ru", "Ru", "Ru", "Ru", "Ru", "Ru", "Ru", "Ru", "Ru", "Ru", "Ru", "Ru", "Ru", "Ru", "Ru", "Ru", "Ru", "Ru", "Ru", "Ru", "Ru", "Ru", "Ru", "Ru", "Ru", "Ru", "Ru", "Ru", "Ru", "Ru", "Ru", "Ru", "Ru", "Ru", "Ru", "Ru", "Ru", "Ru", "Ru", "Ru", "Ru", "Ru", "Ru", "Ru", "Ru", "Ru", "Ru", "Ru", "Ru", "Ru", "Ru", "Ru", "Ru", "Ru", "Ru", "Ru", "Ru", "Ru", "Ru", "Ru", "Ru", "Ru", "Ru", "Ru", "Ru", "Ru"], "cell": [[6.75925, 2.341473, 0.0], [1.35185, 7.024419, 0.0], [0.225308, 2.809767, 25.827049]], "positions": [[0.908792, 3.205476, 22.630252], [6.289533, 4.764894, 20.567296], [2.272858, 5.557547, 22.635755], [0.986373, 4.737231, 20.539075], [3.629604, 7.889319, 22.662644], [2.272736, 7.161603, 20.574546], [4.957556, 10.221301, 22.638516], [3.597254, 9.46409, 20.501941], [4.958827, 5.553173, 22.67764], [3.583399, 4.739599, 20.54551], [6.322589, 7.866634, 22.65319], [4.987436, 7.086538, 20.51908], [7.662405, 10.235023, 22.640287], [6.300674, 9.409823, 20.586335], [0.688528, 0.401273, 1.095444], [7.66629, 11.79822, 24.766783], [2.039298, 2.750667, 1.087625], [0.918363, 4.769259, 24.771678], [3.388663, 5.08893, 1.098839], [2.262864, 7.117142, 24.771539], [4.740085, 7.43395, 1.097937], [3.609862, 9.453592, 24.751876], [4.745325, 2.746498, 1.110454], [3.615456, 4.765013, 24.762643], [6.093595, 5.081548, 1.091955], [4.967098, 7.110065, 24.763826], [7.437149, 7.429977, 1.088748], [6.317033, 9.448626, 24.774463], [2.062757, 7.436791, 5.297872], [7.445714, 8.995305, 3.231039], [2.064392, 2.788939, 5.275507], [0.695929, 1.963811, 3.220875], [3.366294, 5.114991, 5.339251], [2.032436, 4.332841, 3.21257], [4.76922, 7.453279, 5.315918], [3.395908, 6.647746, 3.182224], [4.759841, 2.743291, 5.36512], [3.399234, 1.97564, 3.221279], [6.088373, 5.031912, 5.288662], [4.727035, 4.310366, 3.203161], [7.369325, 7.462649, 5.316503], [6.082201, 6.64078, 3.224191], [1.530126, 5.043136, 16.115482], [6.673588, 7.184978, 18.225622], [4.039669, 4.070057, 16.118487], [2.489797, 3.851593, 18.252466], [7.925754, 10.073951, 16.134712], [6.375124, 9.906801, 18.189666], [3.66809, 6.725406, 16.140739], [2.125283, 6.468551, 18.201953], [6.18271, 5.722132, 16.143165], [4.661313, 5.544233, 18.273199], [3.285354, 9.416169, 16.100107], [0.416734, 2.141605, 18.21412], [5.780229, 8.416187, 16.133762], [4.257736, 8.169572, 18.232619], [1.549224, 5.049625, 11.85374], [6.744457, 7.173854, 14.006943], [4.054473, 4.050647, 11.844917], [2.507241, 3.82872, 14.003605], [7.910844, 10.067573, 11.860994], [6.368734, 9.854477, 14.011397], [3.661501, 6.720672, 11.840802], [2.120823, 6.497823, 14.005657], [6.172593, 5.725614, 11.855891], [4.633011, 5.502563, 14.019895], [1.923936, 2.368489, 11.849815], [0.383732, 2.155296, 13.99988], [5.786143, 8.393932, 11.855855], [4.23963, 8.171379, 14.016644], [1.622238, 5.03875, 7.640122], [6.764555, 7.179211, 9.741753], [4.036976, 4.044691, 7.632622], [2.513121, 3.805672, 9.728886], [7.878681, 10.081303, 7.640669], [5.010843, 2.807336, 9.762901], [3.637635, 6.68282, 7.584277], [2.112224, 6.502581, 9.719521], [6.159208, 5.759993, 7.656279], [4.624528, 5.495915, 9.721134], [1.912095, 2.314523, 7.671173], [0.364678, 2.149043, 9.725783], [5.803502, 8.370088, 7.613211], [4.252063, 8.153317, 9.739669]]}}, {"cell": "Σ7(0001) twist boundary with one Os", "site": "in place of one Ru, 0.0 Å from site 16, with like sites only 2.68 Å apart, 12 neighbours at 2.59–2.72 Å and the next at 3.69", "energy_from_the_grain_eV": -0.021, "k_mesh": [5, 5, 1], "energy_eV": -500319.385604249, "stress_GPa": [[0.4978, 0.0186, 0.0523], [0.0186, 0.4294, 0.5256], [0.0523, 0.5256, -0.7752]], "total_site_moment_bohr_magnetons": 0.0, "start_made_by": "relaxation in the learned potential PET-OMat", "start_angstrom": {"symbols": ["Ru", "Ru", "Ru", "Ru", "Ru", "Ru", "Ru", "Ru", "Ru", "Ru", "Ru", "Ru", "Ru", "Ru", "Ru", "Ru", "Ru", "Ru", "Ru", "Ru", "Ru", "Ru", "Ru", "Ru", "Ru", "Ru", "Ru", "Ru", "Ru", "Ru", "Ru", "Ru", "Ru", "Ru", "Ru", "Ru", "Ru", "Ru", "Ru", "Ru", "Ru", "Ru", "Ru", "Ru", "Ru", "Ru", "Ru", "Ru", "Ru", "Ru", "Ru", "Ru", "Ru", "Ru", "Ru", "Ru", "Ru", "Ru", "Ru", "Ru", "Ru", "Ru", "Ru", "Ru", "Ru", "Ru", "Ru", "Ru", "Ru", "Ru", "Ru", "Ru", "Ru", "Ru", "Ru", "Ru", "Ru", "Ru", "Ru", "Os", "Ru", "Ru", "Ru", "Ru"], "cell": [[6.75925, 2.341473, 0.0], [1.35185, 7.024419, 0.0], [0.225308, 2.809767, 25.827049]], "positions": [[0.886838, 3.215764, 22.63682], [6.271281, 4.774857, 20.570797], [2.250577, 5.570401, 22.643293], [0.964482, 4.747875, 20.551937], [3.605829, 7.90042, 22.664714], [2.244752, 7.178124, 20.579309], [4.932418, 10.23577, 22.646109], [3.574997, 9.468154, 20.501595], [4.936355, 5.56319, 22.683763], [3.562666, 4.757496, 20.551204], [6.300331, 7.878249, 22.655498], [4.967947, 7.096379, 20.52799], [7.636932, 10.247484, 22.646802], [6.270005, 9.422404, 20.593683], [0.664458, 0.413284, 1.099909], [7.642867, 11.810007, 24.771817], [2.013861, 2.762328, 1.092185], [0.894329, 4.781094, 24.77742], [3.364124, 5.100686, 1.102068], [2.238536, 7.129204, 24.775856], [4.715721, 7.446275, 1.103876], [3.586417, 9.464733, 24.756459], [4.721145, 2.757478, 1.114081], [3.591657, 4.777227, 24.769197], [6.068772, 5.093597, 1.095763], [4.943452, 7.121811, 24.767663], [7.412437, 7.441694, 1.094127], [6.29237, 9.46013, 24.779439], [2.0428, 7.446617, 5.297857], [7.422647, 9.005209, 3.235601], [2.031084, 2.801303, 5.281322], [0.668907, 1.976446, 3.226238], [3.344676, 5.125871, 5.346086], [2.008678, 4.344239, 3.213492], [4.746537, 7.471628, 5.319012], [3.372184, 6.657847, 3.18614], [4.736351, 2.7458, 5.357437], [3.372311, 1.990017, 3.227354], [6.055865, 5.047233, 5.290391], [4.700947, 4.321631, 3.202346], [7.344688, 7.473408, 5.327396], [6.058436, 6.653154, 3.229956], [1.556842, 5.03357, 16.127394], [6.69734, 7.173359, 18.228229], [4.068849, 4.059744, 16.127822], [2.517947, 3.842576, 18.254658], [7.956313, 10.063743, 16.142988], [6.406172, 9.895505, 18.196621], [3.696672, 6.716761, 16.146755], [2.160646, 6.453412, 18.213244], [6.20893, 5.710245, 16.148411], [4.683873, 5.531783, 18.285561], [3.310063, 9.406027, 16.1064], [0.440304, 2.131971, 18.227633], [5.807712, 8.406935, 16.140466], [4.284177, 8.167676, 18.234329], [1.57596, 5.039852, 11.863593], [6.772501, 7.164068, 14.015632], [4.081846, 4.039842, 11.851132], [2.534751, 3.819014, 14.013612], [7.940565, 10.055383, 11.870173], [6.397903, 9.844897, 14.020053], [3.688937, 6.712817, 11.849559], [2.148951, 6.486848, 14.014867], [6.203991, 5.71424, 11.862704], [4.660674, 5.492332, 14.027502], [1.953682, 2.358722, 11.856013], [0.412074, 2.144652, 14.007904], [5.816449, 8.386736, 11.865925], [4.268224, 8.16287, 14.024411], [1.646382, 5.026839, 7.637577], [6.79291, 7.171984, 9.753019], [4.05971, 4.037811, 7.628612], [2.53959, 3.800073, 9.734958], [7.906145, 10.068995, 7.650197], [5.039201, 2.796725, 9.767277], [3.661229, 6.673481, 7.596377], [2.138559, 6.487937, 9.723829], [6.207695, 5.743346, 7.661778], [4.656968, 5.486704, 9.721594], [1.948028, 2.303872, 7.678796], [0.397801, 2.134492, 9.73264], [5.835713, 8.363086, 7.609813], [4.287154, 8.143828, 9.747913]]}, "relaxed_by_dft_angstrom": {"symbols": ["Ru", "Ru", "Ru", "Ru", "Ru", "Ru", "Ru", "Ru", "Ru", "Ru", "Ru", "Ru", "Ru", "Ru", "Ru", "Ru", "Ru", "Ru", "Ru", "Ru", "Ru", "Ru", "Ru", "Ru", "Ru", "Ru", "Ru", "Ru", "Ru", "Ru", "Ru", "Ru", "Ru", "Ru", "Ru", "Ru", "Ru", "Ru", "Ru", "Ru", "Ru", "Ru", "Ru", "Ru", "Ru", "Ru", "Ru", "Ru", "Ru", "Ru", "Ru", "Ru", "Ru", "Ru", "Ru", "Ru", "Ru", "Ru", "Ru", "Ru", "Ru", "Ru", "Ru", "Ru", "Ru", "Ru", "Ru", "Ru", "Ru", "Ru", "Ru", "Ru", "Ru", "Ru", "Ru", "Ru", "Ru", "Ru", "Ru", "Os", "Ru", "Ru", "Ru", "Ru"], "cell": [[6.75925, 2.341473, 0.0], [1.35185, 7.024419, 0.0], [0.225308, 2.809767, 25.827049]], "positions": [[0.885519, 3.214378, 22.635907], [6.267911, 4.771609, 20.570503], [2.249321, 5.568074, 22.642896], [0.963155, 4.745815, 20.550304], [3.604994, 7.89951, 22.664873], [2.244623, 7.17392, 20.581078], [4.932945, 10.232948, 22.645221], [3.570532, 9.467092, 20.503224], [4.935568, 5.562024, 22.684477], [3.562205, 4.754733, 20.551895], [6.298797, 7.876541, 22.655474], [4.964634, 7.094037, 20.527872], [7.635379, 10.245125, 22.646196], [6.269025, 9.419043, 20.591116], [0.664984, 0.412613, 1.098869], [7.642887, 11.80872, 24.771508], [2.01413, 2.762198, 1.091488], [0.894277, 4.780112, 24.777526], [3.363988, 5.10061, 1.101895], [2.237947, 7.128599, 24.77479], [4.715875, 7.445742, 1.102676], [3.586103, 9.463797, 24.756812], [4.721136, 2.757102, 1.113574], [3.591339, 4.77622, 24.768709], [6.068462, 5.093249, 1.094446], [4.942807, 7.121193, 24.768266], [7.412958, 7.441466, 1.094132], [6.29241, 9.459382, 24.778951], [2.040721, 7.446956, 5.296839], [7.4223, 9.005532, 3.235343], [2.031642, 2.801848, 5.282091], [0.669782, 1.976349, 3.225404], [3.343165, 5.124731, 5.346448], [2.008885, 4.343691, 3.212678], [4.747541, 7.470327, 5.318995], [3.372524, 6.658118, 3.187839], [4.73544, 2.7459, 5.36156], [3.372924, 1.989593, 3.226761], [6.057158, 5.048282, 5.288309], [4.701012, 4.321091, 3.202778], [7.344785, 7.473349, 5.323923], [6.058036, 6.652908, 3.2289], [1.557434, 5.034573, 16.127491], [6.698752, 7.176405, 18.229575], [4.069218, 4.061334, 16.127721], [2.516537, 3.844786, 18.256769], [7.956153, 10.066337, 16.143533], [6.409103, 9.902328, 18.198154], [3.697971, 6.718273, 16.146781], [2.160723, 6.457062, 18.208876], [6.209438, 5.712292, 16.148571], [4.683854, 5.533028, 18.282255], [3.312022, 9.407247, 16.107145], [0.443282, 2.134231, 18.225928], [5.808601, 8.409584, 16.141435], [4.284748, 8.168355, 18.235953], [1.575547, 5.039831, 11.864106], [6.77232, 7.165264, 14.017009], [4.080671, 4.0399, 11.850909], [2.534549, 3.820336, 14.014398], [7.940425, 10.055694, 11.870391], [6.399259, 9.845858, 14.020147], [3.689595, 6.714411, 11.847499], [2.14928, 6.487138, 14.014266], [6.204906, 5.714495, 11.860266], [4.661034, 5.49321, 14.025362], [1.953958, 2.358735, 11.857317], [0.411714, 2.145122, 14.009517], [5.817078, 8.387436, 11.866948], [4.268798, 8.163857, 14.024907], [1.648422, 5.027531, 7.638062], [6.792697, 7.171248, 9.752569], [4.061311, 4.03906, 7.634954], [2.540751, 3.799458, 9.733987], [7.908929, 10.069362, 7.648656], [5.039128, 2.797757, 9.767301], [3.664617, 6.670664, 7.595952], [2.14059, 6.488979, 9.723641], [6.204042, 5.743042, 7.663947], [4.655743, 5.486462, 9.726612], [1.947625, 2.304521, 7.677858], [0.396512, 2.13506, 9.733348], [5.836188, 8.362807, 7.611292], [4.287751, 8.143666, 9.748019]]}}, {"cell": "Σ7(0001) twist boundary with one Os", "site": "in place of one Ru, 0.1 Å from site 12, 12 neighbours at 2.62–2.77 Å and the next at 3.80", "energy_from_the_grain_eV": 0.008, "k_mesh": [5, 5, 1], "energy_eV": -500319.35697760567, "stress_GPa": [[0.4935, 0.0149, 0.1008], [0.0149, 0.4147, 0.4241], [0.1008, 0.4241, -0.6675]], "total_site_moment_bohr_magnetons": 0.0, "start_made_by": "relaxation in the learned potential PET-OMat", "start_angstrom": {"symbols": ["Ru", "Ru", "Ru", "Ru", "Ru", "Ru", "Ru", "Ru", "Ru", "Ru", "Ru", "Ru", "Ru", "Ru", "Ru", "Ru", "Ru", "Ru", "Ru", "Ru", "Ru", "Ru", "Ru", "Ru", "Ru", "Ru", "Ru", "Ru", "Ru", "Ru", "Ru", "Ru", "Ru", "Ru", "Ru", "Ru", "Ru", "Ru", "Ru", "Ru", "Ru", "Ru", "Ru", "Ru", "Ru", "Ru", "Ru", "Ru", "Ru", "Ru", "Ru", "Os", "Ru", "Ru", "Ru", "Ru", "Ru", "Ru", "Ru", "Ru", "Ru", "Ru", "Ru", "Ru", "Ru", "Ru", "Ru", "Ru", "Ru", "Ru", "Ru", "Ru", "Ru", "Ru", "Ru", "Ru", "Ru", "Ru", "Ru", "Ru", "Ru", "Ru", "Ru", "Ru"], "cell": [[6.75925, 2.341473, 0.0], [1.35185, 7.024419, 0.0], [0.225308, 2.809767, 25.827049]], "positions": [[0.788212, 3.189577, 22.64576], [6.189281, 4.745892, 20.558378], [2.154753, 5.554564, 22.650428], [0.860251, 4.728288, 20.59223], [3.497216, 7.885453, 22.657072], [2.125678, 7.163764, 20.579676], [4.831213, 10.225849, 22.649173], [3.483629, 9.444519, 20.476354], [4.84185, 5.538732, 22.687599], [3.473949, 4.768844, 20.545449], [6.199049, 7.861794, 22.651993], [4.859867, 7.086614, 20.54913], [7.523341, 10.228586, 22.64864], [6.136869, 9.389007, 20.581416], [0.566408, 0.393146, 1.103428], [7.543904, 11.790412, 24.775936], [1.911654, 2.742435, 1.094034], [0.793226, 4.762394, 24.783212], [3.264635, 5.082866, 1.101893], [2.135522, 7.111623, 24.776239], [4.617375, 7.42867, 1.109124], [3.487963, 9.445969, 24.75707], [4.622245, 2.738193, 1.112541], [3.492174, 4.760351, 24.774841], [5.967751, 5.076171, 1.096102], [4.841361, 7.10359, 24.76553], [7.31324, 7.42254, 1.100474], [6.18945, 9.441334, 24.78054], [1.947344, 7.408095, 5.29215], [7.324528, 8.979792, 3.239407], [1.903049, 2.780354, 5.280031], [0.557773, 1.955779, 3.230069], [3.257208, 5.109623, 5.35094], [1.913409, 4.323501, 3.210441], [4.666186, 7.476514, 5.323465], [3.28109, 6.63696, 3.195588], [4.629517, 2.715356, 5.323304], [3.268974, 1.977816, 3.231221], [5.945784, 5.039378, 5.304249], [4.604595, 4.304195, 3.19406], [7.264846, 7.441381, 5.36154], [5.966072, 6.634984, 3.236531], [1.656887, 5.053507, 16.136117], [6.804754, 7.186167, 18.215634], [4.174077, 4.071603, 16.131949], [2.61329, 3.848527, 18.232029], [8.064804, 10.081029, 16.135541], [6.532597, 9.92919, 18.209916], [3.805078, 6.74304, 16.138808], [2.290191, 6.45782, 18.213818], [6.305079, 5.726478, 16.140563], [4.758845, 5.532084, 18.299617], [3.405854, 9.416717, 16.097372], [0.516081, 2.159496, 18.231273], [5.913006, 8.434228, 16.137264], [4.391987, 8.205811, 18.228984], [1.678137, 5.058021, 11.858859], [6.875056, 7.183369, 14.011667], [4.18383, 4.060747, 11.843702], [2.636348, 3.837785, 14.011519], [8.038079, 10.077183, 11.863224], [6.500305, 9.862945, 14.015386], [3.788608, 6.727363, 11.84941], [2.250879, 6.503522, 14.008994], [6.301384, 5.732019, 11.861124], [4.759453, 5.509045, 14.026373], [2.056115, 2.378063, 11.854235], [0.511624, 2.164116, 14.001456], [5.915396, 8.404351, 11.861965], [4.371492, 8.182261, 14.01482], [1.723505, 5.049145, 7.638153], [6.886596, 7.185745, 9.76165], [4.173914, 4.0747, 7.59854], [2.64274, 3.823396, 9.731141], [7.996216, 10.10132, 7.670118], [5.129138, 2.814947, 9.757613], [3.747137, 6.666448, 7.622763], [2.233805, 6.505701, 9.722551], [6.32094, 5.749227, 7.662455], [4.758716, 5.506602, 9.7207], [2.067802, 2.33684, 7.678763], [0.506601, 2.162039, 9.731908], [5.920236, 8.376714, 7.607109], [4.382167, 8.157038, 9.749669]]}, "relaxed_by_dft_angstrom": {"symbols": ["Ru", "Ru", "Ru", "Ru", "Ru", "Ru", "Ru", "Ru", "Ru", "Ru", "Ru", "Ru", "Ru", "Ru", "Ru", "Ru", "Ru", "Ru", "Ru", "Ru", "Ru", "Ru", "Ru", "Ru", "Ru", "Ru", "Ru", "Ru", "Ru", "Ru", "Ru", "Ru", "Ru", "Ru", "Ru", "Ru", "Ru", "Ru", "Ru", "Ru", "Ru", "Ru", "Ru", "Ru", "Ru", "Ru", "Ru", "Ru", "Ru", "Ru", "Ru", "Os", "Ru", "Ru", "Ru", "Ru", "Ru", "Ru", "Ru", "Ru", "Ru", "Ru", "Ru", "Ru", "Ru", "Ru", "Ru", "Ru", "Ru", "Ru", "Ru", "Ru", "Ru", "Ru", "Ru", "Ru", "Ru", "Ru", "Ru", "Ru", "Ru", "Ru", "Ru", "Ru"], "cell": [[6.75925, 2.341473, 0.0], [1.35185, 7.024419, 0.0], [0.225308, 2.809767, 25.827049]], "positions": [[0.787389, 3.199772, 22.641062], [6.177558, 4.754088, 20.555143], [2.150776, 5.560917, 22.646702], [0.861123, 4.739446, 20.572067], [3.497074, 7.891109, 22.653405], [2.123099, 7.179783, 20.578373], [4.831342, 10.22937, 22.649071], [3.478557, 9.444521, 20.487348], [4.839, 5.547063, 22.688498], [3.476019, 4.765654, 20.548842], [6.198512, 7.866483, 22.647773], [4.857869, 7.094428, 20.539791], [7.525474, 10.235018, 22.648062], [6.140118, 9.401006, 20.587633], [0.566709, 0.398345, 1.099079], [7.544618, 11.795443, 24.771051], [1.911949, 2.748356, 1.09087], [0.792995, 4.767814, 24.78189], [3.263695, 5.088588, 1.100527], [2.134232, 7.118308, 24.772703], [4.617599, 7.433504, 1.105158], [3.487492, 9.451113, 24.756984], [4.622009, 2.742765, 1.113109], [3.492078, 4.765696, 24.772903], [5.965975, 5.082671, 1.091952], [4.840323, 7.109545, 24.766222], [7.313901, 7.427546, 1.099983], [6.190044, 9.447262, 24.777617], [1.94312, 7.419945, 5.291252], [7.323887, 8.987541, 3.236433], [1.901412, 2.786683, 5.279527], [0.560456, 1.96259, 3.226796], [3.256241, 5.113334, 5.350675], [1.912198, 4.329025, 3.207759], [4.66471, 7.47597, 5.323091], [3.278412, 6.643133, 3.196907], [4.630519, 2.726225, 5.345644], [3.270247, 1.981471, 3.230167], [5.950619, 5.051485, 5.295074], [4.602115, 4.309648, 3.194602], [7.258442, 7.454631, 5.34456], [5.962319, 6.642428, 3.233893], [1.655411, 5.045358, 16.137518], [6.800164, 7.181041, 18.218989], [4.173899, 4.066608, 16.136547], [2.622452, 3.846613, 18.239337], [8.066172, 10.071745, 16.143249], [6.531741, 9.923646, 18.209208], [3.80334, 6.735761, 16.142031], [2.290216, 6.447639, 18.217677], [6.307823, 5.719001, 16.142805], [4.769384, 5.519856, 18.297035], [3.408777, 9.4113, 16.096561], [0.526527, 2.146955, 18.2339], [5.914338, 8.425507, 16.137394], [4.388951, 8.19406, 18.231034], [1.676711, 5.050553, 11.860082], [6.87522, 7.177578, 14.013903], [4.182752, 4.055369, 11.849412], [2.63688, 3.832305, 14.01357], [8.037001, 10.072449, 11.866565], [6.503022, 9.856622, 14.016356], [3.788136, 6.721262, 11.850918], [2.25063, 6.498326, 14.008215], [6.30196, 5.726855, 11.859436], [4.759002, 5.502889, 14.027521], [2.056758, 2.372128, 11.855714], [0.510032, 2.15743, 14.005823], [5.91566, 8.397563, 11.86523], [4.37168, 8.177276, 14.016656], [1.73069, 5.042731, 7.63613], [6.888076, 7.182622, 9.761585], [4.168818, 4.071459, 7.618779], [2.643479, 3.814839, 9.730206], [7.999321, 10.089765, 7.664865], [5.131592, 2.808348, 9.759196], [3.751714, 6.662571, 7.611054], [2.235079, 6.501565, 9.724188], [6.317122, 5.742424, 7.667087], [4.757686, 5.501136, 9.724768], [2.069463, 2.333991, 7.676574], [0.506299, 2.154018, 9.733889], [5.921457, 8.368159, 7.608319], [4.383528, 8.154207, 9.752488]]}}, {"cell": "Σ7(0001) twist boundary with one Os", "site": "in place of one Ru, 0.0 Å from site 11, 12 neighbours at 2.62–2.91 Å and the next at 3.68", "energy_from_the_grain_eV": 0.024, "k_mesh": [5, 5, 1], "energy_eV": -500319.34113039245, "stress_GPa": [[0.5081, 0.023, 0.1635], [0.023, 0.4306, 0.5444], [0.1635, 0.5444, -0.7096]], "total_site_moment_bohr_magnetons": 0.0, "start_made_by": "relaxation in the learned potential PET-OMat", "start_angstrom": {"symbols": ["Ru", "Ru", "Ru", "Ru", "Ru", "Ru", "Ru", "Os", "Ru", "Ru", "Ru", "Ru", "Ru", "Ru", "Ru", "Ru", "Ru", "Ru", "Ru", "Ru", "Ru", "Ru", "Ru", "Ru", "Ru", "Ru", "Ru", "Ru", "Ru", "Ru", "Ru", "Ru", "Ru", "Ru", "Ru", "Ru", "Ru", "Ru", "Ru", "Ru", "Ru", "Ru", "Ru", "Ru", "Ru", "Ru", "Ru", "Ru", "Ru", "Ru", "Ru", "Ru", "Ru", "Ru", "Ru", "Ru", "Ru", "Ru", "Ru", "Ru", "Ru", "Ru", "Ru", "Ru", "Ru", "Ru", "Ru", "Ru", "Ru", "Ru", "Ru", "Ru", "Ru", "Ru", "Ru", "Ru", "Ru", "Ru", "Ru", "Ru", "Ru", "Ru", "Ru", "Ru"], "cell": [[6.75925, 2.341473, 0.0], [1.35185, 7.024419, 0.0], [0.225308, 2.809767, 25.827049]], "positions": [[0.893247, 3.214962, 22.639232], [6.28109, 4.774157, 20.573503], [2.257361, 5.570998, 22.644033], [0.96917, 4.746136, 20.548082], [3.61416, 7.897984, 22.667439], [2.252623, 7.175986, 20.575678], [4.940775, 10.235107, 22.647918], [3.583134, 9.468046, 20.501857], [4.944274, 5.562915, 22.685437], [3.568932, 4.75468, 20.553539], [6.310137, 7.877988, 22.658772], [4.976464, 7.098963, 20.527943], [7.64453, 10.244879, 22.648572], [6.277367, 9.423002, 20.593179], [0.673762, 0.412497, 1.102427], [7.650991, 11.808685, 24.774866], [2.023693, 2.761867, 1.095473], [0.903512, 4.780725, 24.780281], [3.373761, 5.099912, 1.105128], [2.246913, 7.128123, 24.778738], [4.724968, 7.445356, 1.106191], [3.594966, 9.463787, 24.759614], [4.730687, 2.7571, 1.117153], [3.599982, 4.776972, 24.772264], [6.078402, 5.092774, 1.099178], [4.95283, 7.120871, 24.771113], [7.421907, 7.441209, 1.096907], [6.301451, 9.459117, 24.782645], [2.052271, 7.447381, 5.302968], [7.432295, 9.005655, 3.238626], [2.0452, 2.801427, 5.283163], [0.680248, 1.975481, 3.228507], [3.354144, 5.124126, 5.348005], [2.018379, 4.344119, 3.216955], [4.755437, 7.468705, 5.321531], [3.381433, 6.657418, 3.189329], [4.745571, 2.748167, 5.366403], [3.383328, 1.988709, 3.229433], [6.069853, 5.046982, 5.293364], [4.711862, 4.320938, 3.207411], [7.354167, 7.473847, 5.327502], [6.068056, 6.652768, 3.232351], [1.548881, 5.034018, 16.119759], [6.689859, 7.177681, 18.223687], [4.061659, 4.060223, 16.124017], [2.513217, 3.8459, 18.255], [7.948995, 10.064091, 16.137934], [6.402202, 9.896619, 18.191673], [3.687914, 6.716085, 16.143482], [2.14855, 6.451111, 18.208034], [6.201624, 5.71169, 16.14539], [4.680532, 5.53323, 18.285411], [3.303195, 9.407009, 16.104282], [0.431135, 2.133549, 18.22187], [5.799679, 8.407762, 16.135304], [4.279615, 8.164805, 18.233092], [1.568875, 5.039764, 11.858099], [6.764063, 7.164175, 14.010369], [4.073762, 4.041688, 11.849073], [2.527294, 3.819121, 14.008561], [7.930075, 10.05791, 11.86505], [6.388878, 9.845306, 14.015053], [3.680575, 6.710842, 11.845759], [2.140809, 6.487974, 14.009486], [6.191983, 5.715536, 11.860734], [4.652408, 5.492933, 14.025009], [1.943773, 2.358917, 11.854383], [0.403408, 2.145926, 14.003447], [5.805645, 8.384617, 11.861329], [4.258833, 8.162423, 14.020218], [1.63957, 5.02804, 7.641896], [6.7832, 7.170061, 9.74927], [4.055316, 4.041203, 7.634604], [2.532068, 3.796173, 9.732948], [7.895291, 10.071089, 7.651839], [5.027683, 2.797664, 9.767321], [3.652886, 6.672567, 7.592864], [2.130818, 6.491331, 9.723385], [6.183694, 5.746685, 7.665475], [4.644007, 5.487354, 9.725575], [1.933357, 2.302952, 7.676197], [0.385901, 2.139197, 9.731084], [5.824131, 8.362079, 7.61511], [4.272524, 8.143481, 9.746387]]}, "relaxed_by_dft_angstrom": {"symbols": ["Ru", "Ru", "Ru", "Ru", "Ru", "Ru", "Ru", "Os", "Ru", "Ru", "Ru", "Ru", "Ru", "Ru", "Ru", "Ru", "Ru", "Ru", "Ru", "Ru", "Ru", "Ru", "Ru", "Ru", "Ru", "Ru", "Ru", "Ru", "Ru", "Ru", "Ru", "Ru", "Ru", "Ru", "Ru", "Ru", "Ru", "Ru", "Ru", "Ru", "Ru", "Ru", "Ru", "Ru", "Ru", "Ru", "Ru", "Ru", "Ru", "Ru", "Ru", "Ru", "Ru", "Ru", "Ru", "Ru", "Ru", "Ru", "Ru", "Ru", "Ru", "Ru", "Ru", "Ru", "Ru", "Ru", "Ru", "Ru", "Ru", "Ru", "Ru", "Ru", "Ru", "Ru", "Ru", "Ru", "Ru", "Ru", "Ru", "Ru", "Ru", "Ru", "Ru", "Ru"], "cell": [[6.75925, 2.341473, 0.0], [1.35185, 7.024419, 0.0], [0.225308, 2.809767, 25.827049]], "positions": [[0.889814, 3.212272, 22.637839], [6.276351, 4.769581, 20.573636], [2.254233, 5.569188, 22.642509], [0.968953, 4.740728, 20.546061], [3.612636, 7.896485, 22.665422], [2.250606, 7.176489, 20.577526], [4.9395, 10.232718, 22.646228], [3.5751, 9.466103, 20.497746], [4.941525, 5.561215, 22.687583], [3.563728, 4.751012, 20.554113], [6.307861, 7.874642, 22.656477], [4.968841, 7.097623, 20.527684], [7.638921, 10.241124, 22.646604], [6.268712, 9.417853, 20.588825], [0.673601, 0.411775, 1.101415], [7.649657, 11.80662, 24.774711], [2.023248, 2.761028, 1.095065], [0.902356, 4.78039, 24.780371], [3.373204, 5.099742, 1.104697], [2.244352, 7.127299, 24.777705], [4.724605, 7.444487, 1.104729], [3.593445, 9.462486, 24.757977], [4.730033, 2.756485, 1.116672], [3.59747, 4.776314, 24.771692], [6.077463, 5.092594, 1.098181], [4.9516, 7.120774, 24.771443], [7.422088, 7.441157, 1.097002], [6.300572, 9.45732, 24.782023], [2.050945, 7.447516, 5.301829], [7.431449, 9.005804, 3.237535], [2.045577, 2.801883, 5.283011], [0.680449, 1.975888, 3.227772], [3.353737, 5.124517, 5.346901], [2.017814, 4.343884, 3.216035], [4.755941, 7.467716, 5.321289], [3.381481, 6.658138, 3.189907], [4.745661, 2.748869, 5.369314], [3.383699, 1.988828, 3.22911], [6.07036, 5.048211, 5.29222], [4.711758, 4.320623, 3.207087], [7.35431, 7.474576, 5.325857], [6.067926, 6.652732, 3.23137], [1.550914, 5.035667, 16.121331], [6.693384, 7.181375, 18.225243], [4.064547, 4.06168, 16.124664], [2.514533, 3.847432, 18.257502], [7.950936, 10.066831, 16.139153], [6.408134, 9.903131, 18.19266], [3.690864, 6.717562, 16.144784], [2.151565, 6.455152, 18.204612], [6.203441, 5.715061, 16.146667], [4.681046, 5.534046, 18.28483], [3.306246, 9.408469, 16.10429], [0.435606, 2.137963, 18.222139], [5.80262, 8.411272, 16.136683], [4.281408, 8.166974, 18.236262], [1.569659, 5.039881, 11.859148], [6.76595, 7.165206, 14.01171], [4.074646, 4.041986, 11.850529], [2.528585, 3.820356, 14.009615], [7.931033, 10.058387, 11.866589], [6.39101, 9.846323, 14.015217], [3.681642, 6.711483, 11.846648], [2.142377, 6.489224, 14.009627], [6.193491, 5.716198, 11.861503], [4.653892, 5.494368, 14.024696], [1.94513, 2.359319, 11.855233], [0.404975, 2.147289, 14.004789], [5.806833, 8.385013, 11.862681], [4.260106, 8.163627, 14.021106], [1.641253, 5.028463, 7.6428], [6.78405, 7.170091, 9.749347], [4.05573, 4.040043, 7.636714], [2.532953, 3.795448, 9.733128], [7.897664, 10.070486, 7.651459], [5.029015, 2.797357, 9.767348], [3.655139, 6.670732, 7.592655], [2.131728, 6.491471, 9.72416], [6.183921, 5.746169, 7.665693], [4.644679, 5.487229, 9.726583], [1.934483, 2.303526, 7.675463], [0.386756, 2.139048, 9.731914], [5.824513, 8.361621, 7.616629], [4.273179, 8.14365, 9.747195]]}}], "run_times": ["r²SCAN lattice constants in the DFT code (2 atoms): 54 s on 16 vCPUs (Intel Xeon).", "r²SCAN equation of state in the DFT code (2 atoms): 19 s on 16 vCPUs (AMD EPYC).", "vibrations with the learned potential PET-OMat (96 atoms): 56 s on 16 vCPUs (AMD EPYC).", "search for sites, and vibrations, with the learned potential PET-OMat, 4 runs (80 to 96 atoms): 86 to 173 s each on 16 vCPUs (AMD EPYC, Intel Xeon).", "r²SCAN relaxation, 14 runs (80 to 96 atoms): 39 to 481 s each on 16 vCPUs (AMD EPYC, Intel Xeon).", "search for the boundary's structure with the learned potential PET-OMat, 3 runs (80 to 88 atoms): 65 to 67 s each on 16 vCPUs (AMD EPYC)."]}